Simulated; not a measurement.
{"material": "V in Ta at 900 K", "family": "solutes at the grain boundaries of liners, plugs and other chip metals", "design": {"metal": "Ta", "solute": "V", "kelvin": 900}, "subject": "A solute's segregation to high-angle grain boundaries of a metal", "method": "The DFT code: r²SCAN with PAW at 420 eV and Gaussian smearing of 0.2 eV, extrapolated to none, with spin where the host is Co, and a starting spin on solutes that may keep one. One solute lies in a crystal of 96 to 128 atoms, or at one of three high-angle boundaries in a periodic bicrystal of 80 to 112. The learned potential PET-OMat (or PET-MAD, for Ti, and for O and F in Co, Mo and W) picks up to four sites at each, and DFT relaxes them. The boundaries' widths, the harmonic vibrations and the thermal expansion come from such a potential. White and Coghlan's isotherm combines the sites. Each energy is corrected, from DFT's stress, for the strain that the cell would release if the grain could swell or the boundary widen. The boundary's stiffness is the potential's.", "check_against_measurements": {"summary": "No usable free energy of one solute was found measured in any of these metals, so the checks are on others. On fourteen pairs in Cu, Ni, Al, Pt and Nb, the change between two solutes was 0.28 eV off, against 0.46 for predicting no change, and on ten in Fe it was 0.55 against 0.35, mostly since P and S were 1.1 and 0.7 eV too strong, with nearly every large change in the right direction. The measured values were about 0.6 of ours, so the error grows with the strength. Four pairs in hcp metals were checked, which is too few for a verdict. Ca and Y in Mg (−0.37 and −0.25 eV) were near the −0.32 and −0.27 that we derived from single boundaries' profiles (Mouhib 2024, whose own value from the peak is about −0.16, and Robson 2016). Co and Cr in Zr were too strong by 1.2 and 0.5 eV, against tracer diffusion's −0.07 and 0 (Corvalán Moya 2007), and the cause is unchecked. In an as-grown Ru film, which needn't be at equilibrium, one impurity that segregates in our calculation wasn't enriched at the boundaries (Wang and co-workers). Nothing checks the deepest site or the added volume, and the clean boundaries' energies, which the reports print, failed a check against hot metals, by threefold in W and Mo.", "properties": {"free energy of segregation to the boundaries": {"bar": "unchecked", "least_change_taken_as_resolved": "0.7 eV"}}, "failed": {"a clean boundary's energy": "an error in a change of 0.60 in the logarithm, against a bar of 0.30 and 0.50 for predicting no change"}}, "limits": "Three ordered boundaries stand for a polycrystal's. The sites fill independently, so solutes neither attract nor repel one another, beyond their own images 5 to 10 Å away. Whether the solute would dissolve or precipitate isn't tested. A site is set aside if the boundary rebuilds around it and stays so without the solute. In the small cell one grain can slide about 1 Å towards a solute. Such sites are kept, and their number is rough. A solute with no preference comes out near −0.05 eV, since the sites that are counted can make several monolayers. The boundaries in Ti, hcp Co and Au include twins or other boundaries of low energy, since some that are more general rebuild in the potential. r²SCAN in the DFT code gives hcp Co a fault of −75 mJ/m², against a measured 27 (Korner 1983), and magnetises Pd, which is held nonmagnetic here. The causes are unchecked. A solute with spin starts from one state in each cell, and no lower one is sought. In test cells of non-magnetic metals, of which only Cu's had a grain boundary, other starts lowered none by more than 0.13 eV, except Co in Au (0.7 eV). At the twist boundaries of Ti and hcp Co, the k-mesh lacks some of the cell's symmetry along its long axis, which the DFT code may warn of. The effect wasn't measured.", "values": [{"property": "volume that one dissolved atom adds", "value": -3.484, "unit": "Å³"}, {"property": "free energy of segregation to the boundaries", "value": -0.366, "unit": "eV"}, {"property": "segregation energy at the deepest site that was calculated", "value": -0.472, "unit": "eV"}], "free_energy_of_segregation_eV_by_kelvin": {"400": -0.392, "500": -0.379, "600": -0.369, "700": -0.364, "800": -0.363, "900": -0.366}, "report": "Ta is bcc here, with a = 3.305 Å and a bulk modulus of 202 GPa.\nIn the grain, V (in place of one Ta, 14 neighbours at 2.83–3.30 Å and the next at 4.67, +1.5 µB) changes the volume by -3.48 Å³, or -19% of one Ta atom's. The learned potential PET-OMat relaxed that cell, and r²SCAN relaxed it further.\nThe energy to move one V from the grain to each site, without vibrations, so that a negative one attracts it. The learned potential PET-OMat picked and first relaxed these sites, and r²SCAN in the DFT code relaxed them further wherever its forces asked for that. A site's number names a place in that clean boundary, and is the same for every solute in this metal. Its count can take in other sites that are nearly alike.\n  Σ11(332) tilt, clean 1.24 J/m² at 0 K:\n    -0.46 eV, counted as 15.6 sites/nm² (in place of one Ta, 0.0 Å from site 1, with like sites only 3.05 Å apart, 12 neighbours at 2.53–3.28 Å and the next at 4.30, +0.2 µB)\n    +0.03 eV, counted as 7.8 sites/nm² (in place of one Ta, 0.0 Å from site 8, 14 neighbours at 2.82–3.33 Å and the next at 4.58, +1.5 µB)\n    +0.08 eV, counted as 7.8 sites/nm² (in place of one Ta, 0.0 Å from site 6, 14 neighbours at 2.82–3.34 Å and the next at 4.49, +1.6 µB)\n  Σ5(310) tilt, clean 1.55 J/m² at 0 K:\n    -0.35 eV, counted as 11.6 sites/nm² (in place of one Ta, 0.1 Å from site 2, 13 neighbours at 2.58–3.51 Å and the next at 4.47, +0.9 µB)\n    -0.26 eV, counted as 11.6 sites/nm² (interstitial, with like sites only 2.81 Å apart, 10 neighbours at 2.39–3.25 Å and the next at 3.96)\n    -0.06 eV, counted as 11.6 sites/nm² (in place of one Ta, 0.0 Å from site 4, with like sites only 2.81 Å apart, 14 neighbours at 2.73–3.47 Å and the next at 4.52, +0.8 µB)\n    +0.04 eV, counted as 11.6 sites/nm² (in place of one Ta, 0.1 Å from site 3, 14 neighbours at 2.75–3.70 Å and the next at 4.54, +1.4 µB)\n  Σ5(210) tilt, clean 1.50 J/m² at 0 K:\n    -0.47 eV, counted as 4.1 sites/nm² (in place of one Ta, 0.1 Å from site 2, 12 neighbours at 2.63–3.34 Å and the next at 4.40, +0.4 µB)\n    -0.21 eV, counted as 8.2 sites/nm² (in place of one Ta, 0.1 Å from site 4, 12 neighbours at 2.61–3.31 Å and the next at 3.63, +0.2 µB)\n    -0.07 eV, counted as 4.1 sites/nm² (interstitial, 10 neighbours at 2.47–3.19 Å and the next at 4.03)\nTo the three boundaries together, at 900 K and a quarter of a monolayer, the free energy of segregation is -0.37 eV. It would be -0.42 without the vibrations and thermal expansion, which are the learned potential's, on the structures that it relaxed.", "cells": [{"cell": "clean grain", "k_mesh": [4, 4, 4], "energy_eV": -1272872.4726593425, "stress_GPa": [[-0.051, 0.0, -0.0], [0.0, -0.051, 0.0], [-0.0, 0.0, -0.051]], "total_site_moment_bohr_magnetons": 0.0, "start_made_by": "the ideal lattice", "start_angstrom": {"symbols": ["Ta", "Ta", "Ta", "Ta", "Ta", "Ta", "Ta", "Ta", "Ta", "Ta", "Ta", "Ta", "Ta", "Ta", "Ta", "Ta", "Ta", "Ta", "Ta", "Ta", "Ta", "Ta", "Ta", "Ta", "Ta", "Ta", "Ta", "Ta", "Ta", "Ta", "Ta", "Ta", "Ta", "Ta", "Ta", "Ta", "Ta", "Ta", "Ta", "Ta", "Ta", "Ta", "Ta", "Ta", "Ta", "Ta", "Ta", "Ta", "Ta", "Ta", "Ta", "Ta", "Ta", "Ta", "Ta", "Ta", "Ta", "Ta", "Ta", "Ta", "Ta", "Ta", "Ta", "Ta", "Ta", "Ta", "Ta", "Ta", "Ta", "Ta", "Ta", "Ta", "Ta", "Ta", "Ta", "Ta", "Ta", "Ta", "Ta", "Ta", "Ta", "Ta", "Ta", "Ta", "Ta", "Ta", "Ta", "Ta", "Ta", "Ta", "Ta", "Ta", "Ta", "Ta", "Ta", "Ta", "Ta", "Ta", "Ta", "Ta", "Ta", "Ta", "Ta", "Ta", "Ta", "Ta", "Ta", "Ta", "Ta", "Ta", "Ta", "Ta", "Ta", "Ta", "Ta", "Ta", "Ta", "Ta", "Ta", "Ta", "Ta", "Ta", "Ta", "Ta", "Ta", "Ta", "Ta", "Ta"], "cell": [[13.2208, 0.0, 0.0], [0.0, 13.2208, 0.0], [0.0, 0.0, 13.2208]], "positions": [[0.0, 0.0, 0.0], [1.6526, 1.6526, 1.6526], [0.0, 0.0, 3.3052], [1.6526, 1.6526, 4.9578], [0.0, 0.0, 6.6104], [1.6526, 1.6526, 8.263], [0.0, 0.0, 9.9156], [1.6526, 1.6526, 11.5682], [0.0, 3.3052, 0.0], [1.6526, 4.9578, 1.6526], [0.0, 3.3052, 3.3052], [1.6526, 4.9578, 4.9578], [0.0, 3.3052, 6.6104], [1.6526, 4.9578, 8.263], [0.0, 3.3052, 9.9156], [1.6526, 4.9578, 11.5682], [0.0, 6.6104, 0.0], [1.6526, 8.263, 1.6526], [0.0, 6.6104, 3.3052], [1.6526, 8.263, 4.9578], [0.0, 6.6104, 6.6104], [1.6526, 8.263, 8.263], [0.0, 6.6104, 9.9156], [1.6526, 8.263, 11.5682], [0.0, 9.9156, 0.0], [1.6526, 11.5682, 1.6526], [0.0, 9.9156, 3.3052], [1.6526, 11.5682, 4.9578], [0.0, 9.9156, 6.6104], [1.6526, 11.5682, 8.263], [0.0, 9.9156, 9.9156], [1.6526, 11.5682, 11.5682], [3.3052, 0.0, 0.0], [4.9578, 1.6526, 1.6526], [3.3052, 0.0, 3.3052], [4.9578, 1.6526, 4.9578], [3.3052, 0.0, 6.6104], [4.9578, 1.6526, 8.263], [3.3052, 0.0, 9.9156], [4.9578, 1.6526, 11.5682], [3.3052, 3.3052, 0.0], [4.9578, 4.9578, 1.6526], [3.3052, 3.3052, 3.3052], [4.9578, 4.9578, 4.9578], [3.3052, 3.3052, 6.6104], [4.9578, 4.9578, 8.263], [3.3052, 3.3052, 9.9156], [4.9578, 4.9578, 11.5682], [3.3052, 6.6104, 0.0], [4.9578, 8.263, 1.6526], [3.3052, 6.6104, 3.3052], [4.9578, 8.263, 4.9578], [3.3052, 6.6104, 6.6104], [4.9578, 8.263, 8.263], [3.3052, 6.6104, 9.9156], [4.9578, 8.263, 11.5682], [3.3052, 9.9156, 0.0], [4.9578, 11.5682, 1.6526], [3.3052, 9.9156, 3.3052], [4.9578, 11.5682, 4.9578], [3.3052, 9.9156, 6.6104], [4.9578, 11.5682, 8.263], [3.3052, 9.9156, 9.9156], [4.9578, 11.5682, 11.5682], [6.6104, 0.0, 0.0], [8.263, 1.6526, 1.6526], [6.6104, 0.0, 3.3052], [8.263, 1.6526, 4.9578], [6.6104, 0.0, 6.6104], [8.263, 1.6526, 8.263], [6.6104, 0.0, 9.9156], [8.263, 1.6526, 11.5682], [6.6104, 3.3052, 0.0], [8.263, 4.9578, 1.6526], [6.6104, 3.3052, 3.3052], [8.263, 4.9578, 4.9578], [6.6104, 3.3052, 6.6104], [8.263, 4.9578, 8.263], [6.6104, 3.3052, 9.9156], [8.263, 4.9578, 11.5682], [6.6104, 6.6104, 0.0], [8.263, 8.263, 1.6526], [6.6104, 6.6104, 3.3052], [8.263, 8.263, 4.9578], [6.6104, 6.6104, 6.6104], [8.263, 8.263, 8.263], [6.6104, 6.6104, 9.9156], [8.263, 8.263, 11.5682], [6.6104, 9.9156, 0.0], [8.263, 11.5682, 1.6526], [6.6104, 9.9156, 3.3052], [8.263, 11.5682, 4.9578], [6.6104, 9.9156, 6.6104], [8.263, 11.5682, 8.263], [6.6104, 9.9156, 9.9156], [8.263, 11.5682, 11.5682], [9.9156, 0.0, 0.0], [11.5682, 1.6526, 1.6526], [9.9156, 0.0, 3.3052], [11.5682, 1.6526, 4.9578], [9.9156, 0.0, 6.6104], [11.5682, 1.6526, 8.263], [9.9156, 0.0, 9.9156], [11.5682, 1.6526, 11.5682], [9.9156, 3.3052, 0.0], [11.5682, 4.9578, 1.6526], [9.9156, 3.3052, 3.3052], [11.5682, 4.9578, 4.9578], [9.9156, 3.3052, 6.6104], [11.5682, 4.9578, 8.263], [9.9156, 3.3052, 9.9156], [11.5682, 4.9578, 11.5682], [9.9156, 6.6104, 0.0], [11.5682, 8.263, 1.6526], [9.9156, 6.6104, 3.3052], [11.5682, 8.263, 4.9578], [9.9156, 6.6104, 6.6104], [11.5682, 8.263, 8.263], [9.9156, 6.6104, 9.9156], [11.5682, 8.263, 11.5682], [9.9156, 9.9156, 0.0], [11.5682, 11.5682, 1.6526], [9.9156, 9.9156, 3.3052], [11.5682, 11.5682, 4.9578], [9.9156, 9.9156, 6.6104], [11.5682, 11.5682, 8.263], [9.9156, 9.9156, 9.9156], [11.5682, 11.5682, 11.5682]]}, "relaxed_by_dft_angstrom": {"symbols": ["Ta", "Ta", "Ta", "Ta", "Ta", "Ta", "Ta", "Ta", "Ta", "Ta", "Ta", "Ta", "Ta", "Ta", "Ta", "Ta", "Ta", "Ta", "Ta", "Ta", "Ta", "Ta", "Ta", "Ta", "Ta", "Ta", "Ta", "Ta", "Ta", "Ta", "Ta", "Ta", "Ta", "Ta", "Ta", "Ta", "Ta", "Ta", "Ta", "Ta", "Ta", "Ta", "Ta", "Ta", "Ta", "Ta", "Ta", "Ta", "Ta", "Ta", "Ta", "Ta", "Ta", "Ta", "Ta", "Ta", "Ta", "Ta", "Ta", "Ta", "Ta", "Ta", "Ta", "Ta", "Ta", "Ta", "Ta", "Ta", "Ta", "Ta", "Ta", "Ta", "Ta", "Ta", "Ta", "Ta", "Ta", "Ta", "Ta", "Ta", "Ta", "Ta", "Ta", "Ta", "Ta", "Ta", "Ta", "Ta", "Ta", "Ta", "Ta", "Ta", "Ta", "Ta", "Ta", "Ta", "Ta", "Ta", "Ta", "Ta", "Ta", "Ta", "Ta", "Ta", "Ta", "Ta", "Ta", "Ta", "Ta", "Ta", "Ta", "Ta", "Ta", "Ta", "Ta", "Ta", "Ta", "Ta", "Ta", "Ta", "Ta", "Ta", "Ta", "Ta", "Ta", "Ta", "Ta", "Ta"], "cell": [[13.2208, 0.0, 0.0], [0.0, 13.2208, 0.0], [0.0, 0.0, 13.2208]], "positions": [[-0.0, -0.0, -0.0], [1.6526, 1.6526, 1.6526], [-0.0, -0.0, 3.3052], [1.6526, 1.6526, 4.9578], [-0.0, -0.0, 6.6104], [1.6526, 1.6526, 8.263], [-0.0, -0.0, 9.9156], [1.6526, 1.6526, 11.5682], [-0.0, 3.3052, -0.0], [1.6526, 4.9578, 1.6526], [-0.0, 3.3052, 3.3052], [1.6526, 4.9578, 4.9578], [-0.0, 3.3052, 6.6104], [1.6526, 4.9578, 8.263], [-0.0, 3.3052, 9.9156], [1.6526, 4.9578, 11.5682], [-0.0, 6.6104, -0.0], [1.6526, 8.263, 1.6526], [-0.0, 6.6104, 3.3052], [1.6526, 8.263, 4.9578], [-0.0, 6.6104, 6.6104], [1.6526, 8.263, 8.263], [-0.0, 6.6104, 9.9156], [1.6526, 8.263, 11.5682], [-0.0, 9.9156, -0.0], [1.6526, 11.5682, 1.6526], [-0.0, 9.9156, 3.3052], [1.6526, 11.5682, 4.9578], [-0.0, 9.9156, 6.6104], [1.6526, 11.5682, 8.263], [-0.0, 9.9156, 9.9156], [1.6526, 11.5682, 11.5682], [3.3052, -0.0, -0.0], [4.9578, 1.6526, 1.6526], [3.3052, -0.0, 3.3052], [4.9578, 1.6526, 4.9578], [3.3052, -0.0, 6.6104], [4.9578, 1.6526, 8.263], [3.3052, -0.0, 9.9156], [4.9578, 1.6526, 11.5682], [3.3052, 3.3052, -0.0], [4.9578, 4.9578, 1.6526], [3.3052, 3.3052, 3.3052], [4.9578, 4.9578, 4.9578], [3.3052, 3.3052, 6.6104], [4.9578, 4.9578, 8.263], [3.3052, 3.3052, 9.9156], [4.9578, 4.9578, 11.5682], [3.3052, 6.6104, -0.0], [4.9578, 8.263, 1.6526], [3.3052, 6.6104, 3.3052], [4.9578, 8.263, 4.9578], [3.3052, 6.6104, 6.6104], [4.9578, 8.263, 8.263], [3.3052, 6.6104, 9.9156], [4.9578, 8.263, 11.5682], [3.3052, 9.9156, -0.0], [4.9578, 11.5682, 1.6526], [3.3052, 9.9156, 3.3052], [4.9578, 11.5682, 4.9578], [3.3052, 9.9156, 6.6104], [4.9578, 11.5682, 8.263], [3.3052, 9.9156, 9.9156], [4.9578, 11.5682, 11.5682], [6.6104, -0.0, -0.0], [8.263, 1.6526, 1.6526], [6.6104, -0.0, 3.3052], [8.263, 1.6526, 4.9578], [6.6104, -0.0, 6.6104], [8.263, 1.6526, 8.263], [6.6104, -0.0, 9.9156], [8.263, 1.6526, 11.5682], [6.6104, 3.3052, -0.0], [8.263, 4.9578, 1.6526], [6.6104, 3.3052, 3.3052], [8.263, 4.9578, 4.9578], [6.6104, 3.3052, 6.6104], [8.263, 4.9578, 8.263], [6.6104, 3.3052, 9.9156], [8.263, 4.9578, 11.5682], [6.6104, 6.6104, -0.0], [8.263, 8.263, 1.6526], [6.6104, 6.6104, 3.3052], [8.263, 8.263, 4.9578], [6.6104, 6.6104, 6.6104], [8.263, 8.263, 8.263], [6.6104, 6.6104, 9.9156], [8.263, 8.263, 11.5682], [6.6104, 9.9156, -0.0], [8.263, 11.5682, 1.6526], [6.6104, 9.9156, 3.3052], [8.263, 11.5682, 4.9578], [6.6104, 9.9156, 6.6104], [8.263, 11.5682, 8.263], [6.6104, 9.9156, 9.9156], [8.263, 11.5682, 11.5682], [9.9156, -0.0, -0.0], [11.5682, 1.6526, 1.6526], [9.9156, -0.0, 3.3052], [11.5682, 1.6526, 4.9578], [9.9156, -0.0, 6.6104], [11.5682, 1.6526, 8.263], [9.9156, -0.0, 9.9156], [11.5682, 1.6526, 11.5682], [9.9156, 3.3052, -0.0], [11.5682, 4.9578, 1.6526], [9.9156, 3.3052, 3.3052], [11.5682, 4.9578, 4.9578], [9.9156, 3.3052, 6.6104], [11.5682, 4.9578, 8.263], [9.9156, 3.3052, 9.9156], [11.5682, 4.9578, 11.5682], [9.9156, 6.6104, -0.0], [11.5682, 8.263, 1.6526], [9.9156, 6.6104, 3.3052], [11.5682, 8.263, 4.9578], [9.9156, 6.6104, 6.6104], [11.5682, 8.263, 8.263], [9.9156, 6.6104, 9.9156], [11.5682, 8.263, 11.5682], [9.9156, 9.9156, -0.0], [11.5682, 11.5682, 1.6526], [9.9156, 9.9156, 3.3052], [11.5682, 11.5682, 4.9578], [9.9156, 9.9156, 6.6104], [11.5682, 11.5682, 8.263], [9.9156, 9.9156, 9.9156], [11.5682, 11.5682, 11.5682]]}}, {"cell": "grain with one V", "site": "in place of one Ta, 14 neighbours at 2.83–3.30 Å and the next at 4.67, +1.5 µB", "energy_from_the_grain_eV": 0.0, "dft_version": "0.2.0", "k_mesh": [4, 4, 4], "energy_eV": -1265845.0623248601, "stress_GPa": [[0.254, 0.0, -0.0], [0.0, 0.254, -0.0], [-0.0, -0.0, 0.254]], "total_site_moment_bohr_magnetons": 1.31, "start_made_by": "relaxation in the learned potential PET-OMat", "start_angstrom": {"symbols": ["V", "Ta", "Ta", "Ta", "Ta", "Ta", "Ta", "Ta", "Ta", "Ta", "Ta", "Ta", "Ta", "Ta", "Ta", "Ta", "Ta", "Ta", "Ta", "Ta", "Ta", "Ta", "Ta", "Ta", "Ta", "Ta", "Ta", "Ta", "Ta", "Ta", "Ta", "Ta", "Ta", "Ta", "Ta", "Ta", "Ta", "Ta", "Ta", "Ta", "Ta", "Ta", "Ta", "Ta", "Ta", "Ta", "Ta", "Ta", "Ta", "Ta", "Ta", "Ta", "Ta", "Ta", "Ta", "Ta", "Ta", "Ta", "Ta", "Ta", "Ta", "Ta", "Ta", "Ta", "Ta", "Ta", "Ta", "Ta", "Ta", "Ta", "Ta", "Ta", "Ta", "Ta", "Ta", "Ta", "Ta", "Ta", "Ta", "Ta", "Ta", "Ta", "Ta", "Ta", "Ta", "Ta", "Ta", "Ta", "Ta", "Ta", "Ta", "Ta", "Ta", "Ta", "Ta", "Ta", "Ta", "Ta", "Ta", "Ta", "Ta", "Ta", "Ta", "Ta", "Ta", "Ta", "Ta", "Ta", "Ta", "Ta", "Ta", "Ta", "Ta", "Ta", "Ta", "Ta", "Ta", "Ta", "Ta", "Ta", "Ta", "Ta", "Ta", "Ta", "Ta", "Ta", "Ta", "Ta"], "cell": [[13.2208, 0.0, 0.0], [0.0, 13.2208, 0.0], [0.0, 0.0, 13.2208]], "positions": [[0.000457, 0.001355, 0.004553], [1.619667, 1.620566, 1.623763], [0.000457, 0.001355, 3.315388], [1.653996, 1.654894, 4.957467], [0.000457, 0.001355, 6.614953], [1.653996, 1.654894, 8.272439], [0.000457, 0.001355, 9.914518], [1.619667, 1.620566, 11.606143], [0.000457, 3.31219, 0.004553], [1.653996, 4.954269, 1.658091], [0.000457, 3.299401, 3.302598], [1.653011, 4.957941, 4.961139], [0.000457, 3.303439, 6.614953], [1.653011, 4.957941, 8.268767], [0.000457, 3.299401, 9.927307], [1.653996, 4.954269, 11.571814], [0.000457, 6.611755, 0.004553], [1.653996, 8.269242, 1.658091], [0.000457, 6.611755, 3.306636], [1.653011, 8.26557, 4.961139], [0.000457, 6.611755, 6.614953], [1.653011, 8.26557, 8.268767], [0.000457, 6.611755, 9.923269], [1.653996, 8.269242, 11.571814], [0.000457, 9.911321, 0.004553], [1.619667, 11.602945, 1.623763], [0.000457, 9.92411, 3.302598], [1.653996, 11.568617, 4.957467], [0.000457, 9.920072, 6.614953], [1.653996, 11.568617, 8.272439], [0.000457, 9.92411, 9.927307], [1.619667, 11.602945, 11.606143], [3.311292, 0.001355, 0.004553], [4.953371, 1.654894, 1.658091], [3.298503, 0.001355, 3.302598], [4.957043, 1.653909, 4.961139], [3.302541, 0.001355, 6.614953], [4.957043, 1.653909, 8.268767], [3.298503, 0.001355, 9.927307], [4.953371, 1.654894, 11.571814], [3.298503, 3.299401, 0.004553], [4.957043, 4.957941, 1.657106], [3.299051, 3.299949, 3.303146], [4.957263, 4.958161, 4.961359], [3.305022, 3.30592, 6.614953], [4.957263, 4.958161, 8.268547], [3.299051, 3.299949, 9.926759], [4.957043, 4.957941, 11.572799], [3.302541, 6.611755, 0.004553], [4.957043, 8.26557, 1.657106], [3.305022, 6.611755, 3.309117], [4.957263, 8.26535, 4.961359], [3.306873, 6.611755, 6.614953], [4.957263, 8.26535, 8.268547], [3.305022, 6.611755, 9.920788], [4.957043, 8.26557, 11.572799], [3.298503, 9.92411, 0.004553], [4.953371, 11.568617, 1.658091], [3.299051, 9.923562, 3.303146], [4.957043, 11.569602, 4.961139], [3.305022, 9.917591, 6.614953], [4.957043, 11.569602, 8.268767], [3.299051, 9.923562, 9.926759], [4.953371, 11.568617, 11.571814], [6.610857, 0.001355, 0.004553], [8.268343, 1.654894, 1.658091], [6.610857, 0.001355, 3.306636], [8.264671, 1.653909, 4.961139], [6.610857, 0.001355, 6.614953], [8.264671, 1.653909, 8.268767], [6.610857, 0.001355, 9.923269], [8.268343, 1.654894, 11.571814], [6.610857, 3.303439, 0.004553], [8.264671, 4.957941, 1.657106], [6.610857, 3.30592, 3.309117], [8.264451, 4.958161, 4.961359], [6.610857, 3.307772, 6.614953], [8.264451, 4.958161, 8.268547], [6.610857, 3.30592, 9.920788], [8.264671, 4.957941, 11.572799], [6.610857, 6.611755, 0.004553], [8.264671, 8.26557, 1.657106], [6.610857, 6.611755, 3.310969], [8.264451, 8.26535, 4.961359], [6.610857, 6.611755, 6.614953], [8.264451, 8.26535, 8.268547], [6.610857, 6.611755, 9.918937], [8.264671, 8.26557, 11.572799], [6.610857, 9.920072, 0.004553], [8.268343, 11.568617, 1.658091], [6.610857, 9.917591, 3.309117], [8.264671, 11.569602, 4.961139], [6.610857, 9.915739, 6.614953], [8.264671, 11.569602, 8.268767], [6.610857, 9.917591, 9.920788], [8.268343, 11.568617, 11.571814], [9.910422, 0.001355, 0.004553], [11.602047, 1.620566, 1.623763], [9.923212, 0.001355, 3.302598], [11.567719, 1.654894, 4.957467], [9.919174, 0.001355, 6.614953], [11.567719, 1.654894, 8.272439], [9.923212, 0.001355, 9.927307], [11.602047, 1.620566, 11.606143], [9.923212, 3.299401, 0.004553], [11.567719, 4.954269, 1.658091], [9.922664, 3.299949, 3.303146], [11.568704, 4.957941, 4.961139], [9.916692, 3.30592, 6.614953], [11.568704, 4.957941, 8.268767], [9.922664, 3.299949, 9.926759], [11.567719, 4.954269, 11.571814], [9.919174, 6.611755, 0.004553], [11.567719, 8.269242, 1.658091], [9.916692, 6.611755, 3.309117], [11.568704, 8.26557, 4.961139], [9.914841, 6.611755, 6.614953], [11.568704, 8.26557, 8.268767], [9.916692, 6.611755, 9.920788], [11.567719, 8.269242, 11.571814], [9.923212, 9.92411, 0.004553], [11.602047, 11.602945, 1.623763], [9.922664, 9.923562, 3.303146], [11.567719, 11.568617, 4.957467], [9.916692, 9.917591, 6.614953], [11.567719, 11.568617, 8.272439], [9.922664, 9.923562, 9.926759], [11.602047, 11.602945, 11.606143]]}, "relaxed_by_dft_angstrom": {"symbols": ["V", "Ta", "Ta", "Ta", "Ta", "Ta", "Ta", "Ta", "Ta", "Ta", "Ta", "Ta", "Ta", "Ta", "Ta", "Ta", "Ta", "Ta", "Ta", "Ta", "Ta", "Ta", "Ta", "Ta", "Ta", "Ta", "Ta", "Ta", "Ta", "Ta", "Ta", "Ta", "Ta", "Ta", "Ta", "Ta", "Ta", "Ta", "Ta", "Ta", "Ta", "Ta", "Ta", "Ta", "Ta", "Ta", "Ta", "Ta", "Ta", "Ta", "Ta", "Ta", "Ta", "Ta", "Ta", "Ta", "Ta", "Ta", "Ta", "Ta", "Ta", "Ta", "Ta", "Ta", "Ta", "Ta", "Ta", "Ta", "Ta", "Ta", "Ta", "Ta", "Ta", "Ta", "Ta", "Ta", "Ta", "Ta", "Ta", "Ta", "Ta", "Ta", "Ta", "Ta", "Ta", "Ta", "Ta", "Ta", "Ta", "Ta", "Ta", "Ta", "Ta", "Ta", "Ta", "Ta", "Ta", "Ta", "Ta", "Ta", "Ta", "Ta", "Ta", "Ta", "Ta", "Ta", "Ta", "Ta", "Ta", "Ta", "Ta", "Ta", "Ta", "Ta", "Ta", "Ta", "Ta", "Ta", "Ta", "Ta", "Ta", "Ta", "Ta", "Ta", "Ta", "Ta", "Ta", "Ta"], "cell": [[13.2208, 0.0, 0.0], [0.0, 13.2208, 0.0], [0.0, 0.0, 13.2208]], "positions": [[0.000457, 0.001355, 0.004553], [1.632868, 1.633766, 1.636964], [0.000457, 0.001355, 3.309534], [1.651874, 1.652772, 4.956217], [0.000457, 0.001355, 6.614953], [1.651874, 1.652772, 8.273688], [0.000457, 0.001355, 9.920372], [1.632868, 1.633766, 11.592942], [0.000457, 3.306336, 0.004553], [1.651874, 4.95302, 1.65597], [0.000457, 3.301957, 3.305154], [1.652896, 4.957494, 4.960692], [0.000457, 3.30323, 6.614953], [1.652896, 4.957494, 8.269214], [0.000457, 3.301957, 9.924752], [1.651874, 4.95302, 11.573936], [0.000457, 6.611755, 0.004553], [1.651874, 8.270491, 1.65597], [0.000457, 6.611755, 3.306427], [1.652896, 8.266016, 4.960692], [0.000457, 6.611755, 6.614953], [1.652896, 8.266016, 8.269214], [0.000457, 6.611755, 9.923479], [1.651874, 8.270491, 11.573936], [0.000457, 9.917175, 0.004553], [1.632868, 11.589745, 1.636964], [0.000457, 9.921554, 3.305154], [1.651874, 11.570738, 4.956217], [0.000457, 9.920281, 6.614953], [1.651874, 11.570738, 8.273688], [0.000457, 9.921554, 9.924752], [1.632868, 11.589745, 11.592942], [3.305438, 0.001355, 0.004553], [4.952122, 1.652772, 1.65597], [3.301058, 0.001355, 3.305154], [4.956596, 1.653794, 4.960692], [3.302331, 0.001355, 6.614953], [4.956596, 1.653794, 8.269214], [3.301058, 0.001355, 9.924752], [4.952122, 1.652772, 11.573936], [3.301058, 3.301957, 0.004553], [4.956596, 4.957494, 1.656991], [3.300263, 3.301161, 3.304359], [4.957765, 4.958663, 4.96186], [3.302474, 3.303372, 6.614953], [4.957765, 4.958663, 8.268045], [3.300263, 3.301161, 9.925547], [4.956596, 4.957494, 11.572914], [3.302331, 6.611755, 0.004553], [4.956596, 8.266016, 1.656991], [3.302474, 6.611755, 3.306569], [4.957765, 8.264848, 4.96186], [3.305526, 6.611755, 6.614953], [4.957765, 8.264848, 8.268045], [3.302474, 6.611755, 9.923336], [4.956596, 8.266016, 11.572914], [3.301058, 9.921554, 0.004553], [4.952122, 11.570738, 1.65597], [3.300263, 9.922349, 3.304359], [4.956596, 11.569717, 4.960692], [3.302474, 9.920139, 6.614953], [4.956596, 11.569717, 8.269214], [3.300263, 9.922349, 9.925547], [4.952122, 11.570738, 11.573936], [6.610857, 0.001355, 0.004553], [8.269593, 1.652772, 1.65597], [6.610857, 0.001355, 3.306427], [8.265118, 1.653794, 4.960692], [6.610857, 0.001355, 6.614953], [8.265118, 1.653794, 8.269214], [6.610857, 0.001355, 9.923479], [8.269593, 1.652772, 11.573936], [6.610857, 3.30323, 0.004553], [8.265118, 4.957494, 1.656991], [6.610857, 3.303372, 3.306569], [8.26395, 4.958663, 4.96186], [6.610857, 3.306424, 6.614953], [8.26395, 4.958663, 8.268045], [6.610857, 3.303372, 9.923336], [8.265118, 4.957494, 11.572914], [6.610857, 6.611755, 0.004553], [8.265118, 8.266016, 1.656991], [6.610857, 6.611755, 3.309622], [8.26395, 8.264848, 4.96186], [6.610857, 6.611755, 6.614953], [8.26395, 8.264848, 8.268045], [6.610857, 6.611755, 9.920284], [8.265118, 8.266016, 11.572914], [6.610857, 9.920281, 0.004553], [8.269593, 11.570738, 1.65597], [6.610857, 9.920139, 3.306569], [8.265118, 11.569717, 4.960692], [6.610857, 9.917087, 6.614953], [8.265118, 11.569717, 8.269214], [6.610857, 9.920139, 9.923336], [8.269593, 11.570738, 11.573936], [9.916276, 0.001355, 0.004553], [11.588846, 1.633766, 1.636964], [9.920656, 0.001355, 3.305154], [11.56984, 1.652772, 4.956217], [9.919383, 0.001355, 6.614953], [11.56984, 1.652772, 8.273688], [9.920656, 0.001355, 9.924752], [11.588846, 1.633766, 11.592942], [9.920656, 3.301957, 0.004553], [11.56984, 4.95302, 1.65597], [9.921451, 3.301161, 3.304359], [11.568819, 4.957494, 4.960692], [9.919241, 3.303372, 6.614953], [11.568819, 4.957494, 8.269214], [9.921451, 3.301161, 9.925547], [11.56984, 4.95302, 11.573936], [9.919383, 6.611755, 0.004553], [11.56984, 8.270491, 1.65597], [9.919241, 6.611755, 3.306569], [11.568819, 8.266016, 4.960692], [9.916188, 6.611755, 6.614953], [11.568819, 8.266016, 8.269214], [9.919241, 6.611755, 9.923336], [11.56984, 8.270491, 11.573936], [9.920656, 9.921554, 0.004553], [11.588846, 11.589745, 1.636964], [9.921451, 9.922349, 3.304359], [11.56984, 11.570738, 4.956217], [9.919241, 9.920139, 6.614953], [11.56984, 11.570738, 8.273688], [9.921451, 9.922349, 9.925547], [11.588846, 11.589745, 11.592942]]}}, {"cell": "clean Σ11(332) tilt boundary", "k_mesh": [4, 6, 1], "energy_eV": -795537.3763485311, "stress_GPa": [[-1.1712, 0.0, -0.0], [0.0, -0.2354, -0.0], [-0.0, -0.0, 0.5971]], "total_site_moment_bohr_magnetons": 0.0, "start_made_by": "relaxation in the learned potential PET-OMat", "start_angstrom": {"symbols": ["Ta", "Ta", "Ta", "Ta", "Ta", "Ta", "Ta", "Ta", "Ta", "Ta", "Ta", "Ta", "Ta", "Ta", "Ta", "Ta", "Ta", "Ta", "Ta", "Ta", "Ta", "Ta", "Ta", "Ta", "Ta", "Ta", "Ta", "Ta", "Ta", "Ta", "Ta", "Ta", "Ta", "Ta", "Ta", "Ta", "Ta", "Ta", "Ta", "Ta", "Ta", "Ta", "Ta", "Ta", "Ta", "Ta", "Ta", "Ta", "Ta", "Ta", "Ta", "Ta", "Ta", "Ta", "Ta", "Ta", "Ta", "Ta", "Ta", "Ta", "Ta", "Ta", "Ta", "Ta", "Ta", "Ta", "Ta", "Ta", "Ta", "Ta", "Ta", "Ta", "Ta", "Ta", "Ta", "Ta", "Ta", "Ta", "Ta", "Ta"], "cell": [[9.348517, -0.0, 0.0], [0.0, 5.481054, 0.0], [0.0, 0.0, 28.438871]], "positions": [[5.85317, 3.288017, 21.998238], [8.190299, 1.697845, 22.157247], [5.85317, 0.303761, 23.309575], [8.190299, 4.204985, 23.75922], [5.85317, 2.772866, 24.645534], [8.190299, 1.244891, 25.220324], [5.85317, 5.255271, 26.006333], [8.190299, 3.755041, 26.669525], [5.85317, 2.259734, 27.398179], [8.190299, 0.774273, 28.089296], [1.178911, 4.753083, 0.368578], [3.51604, 3.267622, 1.059695], [1.178911, 1.772315, 1.788349], [3.51604, 0.272085, 2.45154], [1.178911, 4.282465, 3.23755], [3.51604, 2.75449, 3.81234], [1.178911, 1.322371, 4.698653], [3.51604, 5.223596, 5.148298], [1.178911, 3.829511, 6.300626], [3.51604, 2.239339, 6.459635], [5.85317, 0.54749, 20.679071], [3.51604, 4.438372, 20.520062], [5.85317, 3.044288, 19.367734], [3.51604, 1.464458, 18.918089], [5.85317, 0.032339, 18.031776], [3.51604, 3.985418, 17.456985], [5.85317, 2.514744, 16.670976], [3.51604, 1.014514, 16.007784], [5.85317, 5.000261, 15.27913], [3.51604, 3.5148, 14.588013], [5.85317, 2.012556, 13.86986], [3.51604, 0.527095, 13.178743], [5.85317, 4.512842, 12.450089], [3.51604, 3.012612, 11.786898], [5.85317, 1.541938, 11.000888], [3.51604, 5.495017, 10.426098], [5.85317, 4.062898, 9.539785], [3.51604, 2.483068, 9.09014], [5.85317, 1.088984, 7.937812], [3.51604, 4.979866, 7.778803], [1.178911, 3.288017, 21.998238], [3.51604, 1.697845, 22.157247], [1.178911, 0.303761, 23.309575], [3.51604, 4.204985, 23.75922], [1.178911, 2.772866, 24.645534], [3.51604, 1.244891, 25.220324], [1.178911, 5.255271, 26.006333], [3.51604, 3.755041, 26.669525], [1.178911, 2.259734, 27.398179], [3.51604, 0.774273, 28.089296], [5.85317, 4.753083, 0.368578], [8.190299, 3.267622, 1.059695], [5.85317, 1.772315, 1.788349], [8.190299, 0.272085, 2.45154], [5.85317, 4.282465, 3.23755], [8.190299, 2.75449, 3.81234], [5.85317, 1.322371, 4.698653], [8.190299, 5.223596, 5.148298], [5.85317, 3.829511, 6.300626], [8.190299, 2.239339, 6.459635], [1.178911, 0.54749, 20.679071], [8.190299, 4.438372, 20.520062], [1.178911, 3.044288, 19.367734], [8.190299, 1.464458, 18.918089], [1.178911, 0.032339, 18.031776], [8.190299, 3.985418, 17.456985], [1.178911, 2.514744, 16.670976], [8.190299, 1.014514, 16.007784], [1.178911, 5.000261, 15.27913], [8.190299, 3.5148, 14.588013], [1.178911, 2.012556, 13.86986], [8.190299, 0.527095, 13.178743], [1.178911, 4.512842, 12.450089], [8.190299, 3.012612, 11.786898], [1.178911, 1.541938, 11.000888], [8.190299, 5.495017, 10.426098], [1.178911, 4.062898, 9.539785], [8.190299, 2.483068, 9.09014], [1.178911, 1.088984, 7.937812], [8.190299, 4.979866, 7.778803]]}, "relaxed_by_dft_angstrom": {"symbols": ["Ta", "Ta", "Ta", "Ta", "Ta", "Ta", "Ta", "Ta", "Ta", "Ta", "Ta", "Ta", "Ta", "Ta", "Ta", "Ta", "Ta", "Ta", "Ta", "Ta", "Ta", "Ta", "Ta", "Ta", "Ta", "Ta", "Ta", "Ta", "Ta", "Ta", "Ta", "Ta", "Ta", "Ta", "Ta", "Ta", "Ta", "Ta", "Ta", "Ta", "Ta", "Ta", "Ta", "Ta", "Ta", "Ta", "Ta", "Ta", "Ta", "Ta", "Ta", "Ta", "Ta", "Ta", "Ta", "Ta", "Ta", "Ta", "Ta", "Ta", "Ta", "Ta", "Ta", "Ta", "Ta", "Ta", "Ta", "Ta", "Ta", "Ta", "Ta", "Ta", "Ta", "Ta", "Ta", "Ta", "Ta", "Ta", "Ta", "Ta"], "cell": [[9.348517, 0.0, 0.0], [0.0, 5.481054, 0.0], [0.0, 0.0, 28.438871]], "positions": [[5.85317, 3.276907, 22.007312], [8.190299, 1.690925, 22.125969], [5.85317, 0.286751, 23.280063], [8.190299, 4.209502, 23.778379], [5.85317, 2.76092, 24.634595], [8.190299, 1.24872, 25.24678], [5.85317, 5.25203, 25.992654], [8.190299, 3.761861, 26.69059], [5.85317, 2.259478, 27.392755], [8.190299, 0.776285, 28.102519], [1.178911, 4.751072, 0.355355], [3.51604, 3.267878, 1.065118], [1.178911, 1.765496, 1.767283], [3.51604, 0.275326, 2.46522], [1.178911, 4.278636, 3.211094], [3.51604, 2.766436, 3.823278], [1.178911, 1.317854, 4.679494], [3.51604, 5.240605, 5.17781], [1.178911, 3.836431, 6.331905], [3.51604, 2.250449, 6.450561], [5.85317, 0.53638, 20.669997], [3.51604, 4.431452, 20.55134], [5.85317, 3.027278, 19.397246], [3.51604, 1.468975, 18.89893], [5.85317, 0.020393, 18.042714], [3.51604, 3.989247, 17.430529], [5.85317, 2.511503, 16.684655], [3.51604, 1.021334, 15.986719], [5.85317, 5.000005, 15.284554], [3.51604, 3.516812, 14.57479], [5.85317, 2.010545, 13.883083], [3.51604, 0.527351, 13.17332], [5.85317, 4.506023, 12.471155], [3.51604, 3.015853, 11.773218], [5.85317, 1.538109, 11.027344], [3.51604, 5.506963, 10.41516], [5.85317, 4.058381, 9.558944], [3.51604, 2.500078, 9.060628], [5.85317, 1.095904, 7.906533], [3.51604, 4.990976, 7.787877], [1.178911, 3.276907, 22.007312], [3.51604, 1.690925, 22.125969], [1.178911, 0.286751, 23.280063], [3.51604, 4.209502, 23.778379], [1.178911, 2.76092, 24.634595], [3.51604, 1.24872, 25.24678], [1.178911, 5.25203, 25.992654], [3.51604, 3.761861, 26.69059], [1.178911, 2.259478, 27.392755], [3.51604, 0.776285, 28.102519], [5.85317, 4.751072, 0.355355], [8.190299, 3.267878, 1.065118], [5.85317, 1.765496, 1.767283], [8.190299, 0.275326, 2.46522], [5.85317, 4.278636, 3.211094], [8.190299, 2.766436, 3.823278], [5.85317, 1.317854, 4.679494], [8.190299, 5.240605, 5.17781], [5.85317, 3.836431, 6.331905], [8.190299, 2.250449, 6.450561], [1.178911, 0.53638, 20.669997], [8.190299, 4.431452, 20.55134], [1.178911, 3.027278, 19.397246], [8.190299, 1.468975, 18.89893], [1.178911, 0.020393, 18.042714], [8.190299, 3.989247, 17.430529], [1.178911, 2.511503, 16.684655], [8.190299, 1.021334, 15.986719], [1.178911, 5.000005, 15.284554], [8.190299, 3.516812, 14.57479], [1.178911, 2.010545, 13.883083], [8.190299, 0.527351, 13.17332], [1.178911, 4.506023, 12.471155], [8.190299, 3.015853, 11.773218], [1.178911, 1.538109, 11.027344], [8.190299, 5.506963, 10.41516], [1.178911, 4.058381, 9.558944], [8.190299, 2.500078, 9.060628], [1.178911, 1.095904, 7.906533], [8.190299, 4.990976, 7.787877]]}}, {"cell": "Σ11(332) tilt boundary with one V", "site": "in place of one Ta, 0.0 Å from site 1, with like sites only 3.05 Å apart, 12 neighbours at 2.53–3.28 Å and the next at 4.30, +0.2 µB", "energy_from_the_grain_eV": -0.459, "dft_version": "0.2.0", "k_mesh": [4, 6, 1], "energy_eV": -788510.4139783132, "stress_GPa": [[-0.4829, -0.0, -0.0], [-0.0, 0.4301, -0.0476], [-0.0, -0.0476, 1.4733]], "total_site_moment_bohr_magnetons": 0.19, "start_made_by": "relaxation in the learned potential PET-OMat", "start_angstrom": {"symbols": ["Ta", "Ta", "Ta", "Ta", "Ta", "Ta", "Ta", "Ta", "Ta", "Ta", "Ta", "Ta", "Ta", "Ta", "Ta", "Ta", "Ta", "Ta", "Ta", "Ta", "Ta", "Ta", "Ta", "Ta", "Ta", "Ta", "Ta", "Ta", "Ta", "Ta", "Ta", "Ta", "Ta", "Ta", "Ta", "Ta", "Ta", "Ta", "Ta", "Ta", "Ta", "Ta", "Ta", "Ta", "Ta", "Ta", "Ta", "Ta", "Ta", "Ta", "Ta", "Ta", "Ta", "Ta", "Ta", "Ta", "Ta", "Ta", "Ta", "V", "Ta", "Ta", "Ta", "Ta", "Ta", "Ta", "Ta", "Ta", "Ta", "Ta", "Ta", "Ta", "Ta", "Ta", "Ta", "Ta", "Ta", "Ta", "Ta", "Ta"], "cell": [[9.348517, 0.0, 0.0], [0.0, 5.481054, 0.0], [0.0, 0.0, 28.438871]], "positions": [[5.856838, 3.260702, 22.003549], [8.193998, 1.671572, 22.168918], [5.857871, 0.258271, 23.279421], [8.193998, 4.184051, 23.806741], [5.857993, 2.731651, 24.64446], [8.193998, 1.224538, 25.274426], [5.858472, 5.223701, 26.009203], [8.193998, 3.735777, 26.721099], [5.859845, 2.230959, 27.417693], [8.193998, 0.750247, 28.136217], [1.176898, 4.721459, 0.386897], [3.51974, 3.236909, 1.087808], [1.177999, 1.738015, 1.802828], [3.51974, 0.240749, 2.487167], [1.176308, 4.247514, 3.255444], [3.51974, 2.727095, 3.829068], [1.171136, 1.291904, 4.730166], [3.51974, 5.195908, 5.186697], [1.118188, 3.777956, 6.404111], [3.51974, 2.2395, 6.434179], [5.856753, 0.563673, 20.65946], [3.51974, 4.453839, 20.580684], [5.857592, 3.064151, 19.385533], [3.51974, 1.497361, 18.903706], [5.858033, 0.053541, 18.029382], [3.51974, 4.014932, 17.427362], [5.858778, 2.542262, 16.670236], [3.51974, 1.048503, 15.977572], [5.858999, 5.030163, 15.268918], [3.51974, 3.545051, 14.560659], [5.861374, 2.040916, 13.865228], [3.51974, 0.557941, 13.158427], [5.8646, 4.532978, 12.451447], [3.51974, 3.047827, 11.752319], [5.861539, 1.56829, 11.009553], [3.51974, 5.542905, 10.397059], [5.863627, 4.083789, 9.548325], [3.51974, 2.530363, 9.034473], [5.875479, 1.13089, 7.889844], [3.51974, 5.013011, 7.781705], [1.182641, 3.260702, 22.003549], [3.51974, 1.670037, 22.169992], [1.181608, 0.258271, 23.279421], [3.51974, 4.183378, 23.804947], [1.181487, 2.731651, 24.64446], [3.51974, 1.222771, 25.272585], [1.181008, 5.223701, 26.009203], [3.51974, 3.734223, 26.714799], [1.179634, 2.230959, 27.417693], [3.51974, 0.745782, 28.12626], [5.862582, 4.721459, 0.386897], [8.193998, 3.23607, 1.114218], [5.861481, 1.738015, 1.802828], [8.193998, 0.250207, 2.505203], [5.863172, 4.247514, 3.255444], [8.193998, 2.740689, 3.917682], [5.868344, 1.291904, 4.730166], [8.193998, 5.24997, 5.200583], [5.921292, 3.777956, 6.404111], [8.193998, 2.228405, 6.418188], [1.182727, 0.563673, 20.65946], [8.193998, 4.455124, 20.581601], [1.181888, 3.064151, 19.385533], [8.193998, 1.498311, 18.902727], [1.181446, 0.053541, 18.029382], [8.193998, 4.01622, 17.425066], [1.180702, 2.542262, 16.670236], [8.193998, 1.050235, 15.972975], [1.180481, 5.030163, 15.268918], [8.193998, 3.547797, 14.55025], [1.178105, 2.040916, 13.865228], [8.193998, 0.563459, 13.141268], [1.174879, 4.532978, 12.451447], [8.193998, 3.04654, 11.712498], [1.177941, 1.56829, 11.009553], [8.193998, 5.55969, 10.366045], [1.175853, 4.083789, 9.548325], [8.193998, 2.549115, 8.92119], [1.164001, 1.13089, 7.889844], [8.193998, 5.046678, 7.759036]]}, "relaxed_by_dft_angstrom": {"symbols": ["Ta", "Ta", "Ta", "Ta", "Ta", "Ta", "Ta", "Ta", "Ta", "Ta", "Ta", "Ta", "Ta", "Ta", "Ta", "Ta", "Ta", "Ta", "Ta", "Ta", "Ta", "Ta", "Ta", "Ta", "Ta", "Ta", "Ta", "Ta", "Ta", "Ta", "Ta", "Ta", "Ta", "Ta", "Ta", "Ta", "Ta", "Ta", "Ta", "Ta", "Ta", "Ta", "Ta", "Ta", "Ta", "Ta", "Ta", "Ta", "Ta", "Ta", "Ta", "Ta", "Ta", "Ta", "Ta", "Ta", "Ta", "Ta", "Ta", "V", "Ta", "Ta", "Ta", "Ta", "Ta", "Ta", "Ta", "Ta", "Ta", "Ta", "Ta", "Ta", "Ta", "Ta", "Ta", "Ta", "Ta", "Ta", "Ta", "Ta"], "cell": [[9.348517, 0.0, 0.0], [0.0, 5.481054, 0.0], [0.0, 0.0, 28.438871]], "positions": [[5.856777, 3.273213, 22.011133], [8.193998, 1.686075, 22.146719], [5.857867, 0.275032, 23.287165], [8.193998, 4.196639, 23.800633], [5.857538, 2.744929, 24.648249], [8.193998, 1.23291, 25.270167], [5.858374, 5.23277, 26.012532], [8.193998, 3.742554, 26.716503], [5.859552, 2.238567, 27.417646], [8.193998, 0.758317, 28.131399], [1.178584, 4.72871, 0.384615], [3.51974, 3.244158, 1.089694], [1.179379, 1.745856, 1.800966], [3.51974, 0.253038, 2.487299], [1.17473, 4.256383, 3.249511], [3.51974, 2.741004, 3.838034], [1.169467, 1.30178, 4.724131], [3.51974, 5.218223, 5.18211], [1.119207, 3.796686, 6.364385], [3.51974, 2.268347, 6.448978], [5.856225, 0.548751, 20.66983], [3.51974, 4.441105, 20.565734], [5.857393, 3.045002, 19.393454], [3.51974, 1.483918, 18.898924], [5.857415, 0.038907, 18.037061], [3.51974, 4.005607, 17.424234], [5.857633, 2.532034, 16.675099], [3.51974, 1.042139, 15.977593], [5.858463, 5.022055, 15.270517], [3.51974, 3.538707, 14.561075], [5.859882, 2.035697, 13.866395], [3.51974, 0.550677, 13.159794], [5.86199, 4.529596, 12.450847], [3.51974, 3.037049, 11.757049], [5.858918, 1.560004, 11.006205], [3.51974, 5.526783, 10.399518], [5.866372, 4.07081, 9.54251], [3.51974, 2.519116, 9.044974], [5.884326, 1.121455, 7.885823], [3.51974, 5.018242, 7.778239], [1.182703, 3.273213, 22.011133], [3.51974, 1.684818, 22.149646], [1.181612, 0.275032, 23.287165], [3.51974, 4.19553, 23.799973], [1.181941, 2.744929, 24.648249], [3.51974, 1.230702, 25.269765], [1.181105, 5.23277, 26.012532], [3.51974, 3.740381, 26.713262], [1.179927, 2.238567, 27.417646], [3.51974, 0.752474, 28.12502], [5.860896, 4.72871, 0.384615], [8.193998, 3.246559, 1.111882], [5.860101, 1.745856, 1.800966], [8.193998, 0.259048, 2.504206], [5.864749, 4.256383, 3.249511], [8.193998, 2.750273, 3.91168], [5.870013, 1.30178, 4.724131], [8.193998, 5.257966, 5.200013], [5.920273, 3.796686, 6.364385], [8.193998, 2.222795, 6.436601], [1.183255, 0.548751, 20.66983], [8.193998, 4.442066, 20.567244], [1.182086, 3.045002, 19.393454], [8.193998, 1.483395, 18.900297], [1.182065, 0.038907, 18.037061], [8.193998, 4.006734, 17.424512], [1.181846, 2.532034, 16.675099], [8.193998, 1.043996, 15.975002], [1.181016, 5.022055, 15.270517], [8.193998, 3.541528, 14.557591], [1.179598, 2.035697, 13.866395], [8.193998, 0.555814, 13.14947], [1.177489, 4.529596, 12.450847], [8.193998, 3.036904, 11.726041], [1.180561, 1.560004, 11.006205], [8.193998, 5.542489, 10.386393], [1.173107, 4.07081, 9.54251], [8.193998, 2.525115, 8.950346], [1.155153, 1.121455, 7.885823], [8.193998, 5.018681, 7.773029]]}}, {"cell": "Σ11(332) tilt boundary with one V", "site": "in place of one Ta, 0.0 Å from site 8, 14 neighbours at 2.82–3.33 Å and the next at 4.58, +1.5 µB", "energy_from_the_grain_eV": 0.032, "dft_version": "0.2.0", "k_mesh": [4, 6, 1], "energy_eV": -788509.9348416076, "stress_GPa": [[-0.6964, -0.0, -0.0], [-0.0, 0.231, 0.0769], [-0.0, 0.0769, 0.9963]], "total_site_moment_bohr_magnetons": 1.51, "start_made_by": "relaxation in the learned potential PET-OMat", "start_angstrom": {"symbols": ["Ta", "Ta", "Ta", "Ta", "Ta", "Ta", "Ta", "Ta", "Ta", "Ta", "Ta", "Ta", "V", "Ta", "Ta", "Ta", "Ta", "Ta", "Ta", "Ta", "Ta", "Ta", "Ta", "Ta", "Ta", "Ta", "Ta", "Ta", "Ta", "Ta", "Ta", "Ta", "Ta", "Ta", "Ta", "Ta", "Ta", "Ta", "Ta", "Ta", "Ta", "Ta", "Ta", "Ta", "Ta", "Ta", "Ta", "Ta", "Ta", "Ta", "Ta", "Ta", "Ta", "Ta", "Ta", "Ta", "Ta", "Ta", "Ta", "Ta", "Ta", "Ta", "Ta", "Ta", "Ta", "Ta", "Ta", "Ta", "Ta", "Ta", "Ta", "Ta", "Ta", "Ta", "Ta", "Ta", "Ta", "Ta", "Ta", "Ta"], "cell": [[9.348517, 0.0, 0.0], [0.0, 5.481054, 0.0], [0.0, 0.0, 28.438871]], "positions": [[5.856869, 3.284867, 22.023592], [8.194447, 1.698598, 22.141974], [5.856869, 0.295405, 23.295561], [8.194919, 4.21988, 23.798126], [5.856869, 2.770692, 24.653628], [8.196905, 1.261566, 25.268059], [5.856869, 5.266439, 26.013164], [8.198346, 3.776081, 26.712553], [5.856869, 2.280208, 27.414569], [8.186714, 0.791306, 28.113026], [1.18261, 4.821865, 0.384546], [3.476246, 3.26676, 1.082914], [1.18261, 1.785237, 1.759713], [3.476326, 0.312781, 2.453909], [1.18261, 4.249519, 3.180071], [3.519911, 2.787128, 3.825815], [1.18261, 1.342148, 4.596183], [3.503651, 5.263117, 5.170998], [1.18261, 3.851696, 6.277244], [3.51209, 2.262481, 6.455712], [5.856869, 0.539858, 20.683909], [3.519502, 4.432866, 20.561372], [5.856869, 3.025806, 19.409147], [3.519203, 1.465011, 18.907873], [5.856869, 0.014962, 18.052235], [3.518999, 3.981655, 17.438635], [5.856869, 2.502717, 16.69214], [3.518937, 1.011026, 15.991939], [5.856869, 4.988099, 15.290198], [3.518972, 3.504431, 14.57781], [5.856869, 1.996029, 13.886977], [3.51892, 0.512741, 13.17374], [5.856869, 4.490411, 12.473292], [3.518867, 2.999718, 11.77377], [5.856869, 1.522132, 11.025067], [3.519027, 5.487089, 10.414087], [5.856869, 4.04397, 9.553421], [3.5213, 2.477964, 9.064104], [5.856869, 1.086312, 7.888287], [3.522567, 4.973588, 7.786494], [1.18261, 3.285897, 22.031599], [3.519291, 1.698598, 22.141974], [1.18261, 0.299381, 23.303143], [3.518819, 4.21988, 23.798126], [1.18261, 2.775588, 24.666879], [3.516832, 1.261566, 25.268059], [1.18261, 5.268933, 26.018329], [3.515391, 3.776081, 26.712553], [1.18261, 2.277915, 27.461295], [3.527024, 0.791306, 28.113026], [5.856869, 4.760428, 0.379594], [8.237492, 3.26676, 1.082914], [5.856869, 1.779548, 1.772915], [8.237412, 0.312781, 2.453909], [5.856869, 4.297058, 3.202773], [8.193827, 2.787128, 3.825815], [5.856869, 1.326652, 4.668647], [8.210087, 5.263117, 5.170998], [5.856869, 3.845657, 6.302232], [8.201648, 2.262481, 6.455712], [1.18261, 0.538976, 20.689156], [8.194235, 4.432866, 20.561372], [1.18261, 3.025159, 19.414901], [8.194535, 1.465011, 18.907873], [1.18261, 0.014671, 18.055463], [8.194739, 3.981655, 17.438635], [1.18261, 2.502738, 16.694405], [8.194801, 1.011026, 15.991939], [1.18261, 4.988066, 15.29075], [8.194766, 3.504431, 14.57781], [1.18261, 1.996019, 13.885676], [8.194818, 0.512741, 13.17374], [1.18261, 4.490355, 12.469467], [8.194871, 2.999718, 11.77377], [1.18261, 1.521569, 11.020034], [8.19471, 5.487089, 10.414087], [1.18261, 4.038646, 9.541722], [8.192438, 2.477964, 9.064104], [1.18261, 1.075144, 7.858963], [8.191171, 4.973588, 7.786494]]}, "relaxed_by_dft_angstrom": {"symbols": ["Ta", "Ta", "Ta", "Ta", "Ta", "Ta", "Ta", "Ta", "Ta", "Ta", "Ta", "Ta", "V", "Ta", "Ta", "Ta", "Ta", "Ta", "Ta", "Ta", "Ta", "Ta", "Ta", "Ta", "Ta", "Ta", "Ta", "Ta", "Ta", "Ta", "Ta", "Ta", "Ta", "Ta", "Ta", "Ta", "Ta", "Ta", "Ta", "Ta", "Ta", "Ta", "Ta", "Ta", "Ta", "Ta", "Ta", "Ta", "Ta", "Ta", "Ta", "Ta", "Ta", "Ta", "Ta", "Ta", "Ta", "Ta", "Ta", "Ta", "Ta", "Ta", "Ta", "Ta", "Ta", "Ta", "Ta", "Ta", "Ta", "Ta", "Ta", "Ta", "Ta", "Ta", "Ta", "Ta", "Ta", "Ta", "Ta", "Ta"], "cell": [[9.348517, 0.0, 0.0], [0.0, 5.481054, 0.0], [0.0, 0.0, 28.438871]], "positions": [[5.856869, 3.284694, 22.017584], [8.194116, 1.698566, 22.140276], [5.856869, 0.295216, 23.292642], [8.194112, 4.2201, 23.797234], [5.856869, 2.769703, 24.646351], [8.196608, 1.264975, 25.264385], [5.856869, 5.260506, 26.001122], [8.199982, 3.775264, 26.710581], [5.856869, 2.275883, 27.410302], [8.189481, 0.789635, 28.109813], [1.18261, 4.807501, 0.379226], [3.49357, 3.271336, 1.080416], [1.18261, 1.780499, 1.774711], [3.493708, 0.298698, 2.461256], [1.18261, 4.250508, 3.194993], [3.51575, 2.775391, 3.825223], [1.18261, 1.324234, 4.631947], [3.505734, 5.253134, 5.175141], [1.18261, 3.837296, 6.305004], [3.518234, 2.256394, 6.45174], [5.856869, 0.540239, 20.681546], [3.519434, 4.433462, 20.560056], [5.856869, 3.026651, 19.40694], [3.519519, 1.466407, 18.905475], [5.856869, 0.016257, 18.051443], [3.519279, 3.983671, 17.435827], [5.856869, 2.504567, 16.691225], [3.519331, 1.013131, 15.991212], [5.856869, 4.991219, 15.289315], [3.519435, 3.507706, 14.578682], [5.856869, 2.000937, 13.886114], [3.518604, 0.517756, 13.175563], [5.856869, 4.496944, 12.472932], [3.518746, 3.005474, 11.775071], [5.856869, 1.530153, 11.027768], [3.52024, 5.495156, 10.4161], [5.856869, 4.048485, 9.553806], [3.517429, 2.484639, 9.062561], [5.856869, 1.091837, 7.901542], [3.523169, 4.980063, 7.787575], [1.18261, 3.282482, 22.023607], [3.519622, 1.698566, 22.140276], [1.18261, 0.295995, 23.297974], [3.519626, 4.2201, 23.797234], [1.18261, 2.774051, 24.656416], [3.51713, 1.264975, 25.264385], [1.18261, 5.269474, 26.015488], [3.513756, 3.775264, 26.710581], [1.18261, 2.280204, 27.443047], [3.524257, 0.789635, 28.109813], [5.856869, 4.763526, 0.371256], [8.220168, 3.271336, 1.080416], [5.856869, 1.778306, 1.773185], [8.22003, 0.298698, 2.461256], [5.856869, 4.287283, 3.202382], [8.197988, 2.775391, 3.825223], [5.856869, 1.316258, 4.66299], [8.208004, 5.253134, 5.175141], [5.856869, 3.839058, 6.316382], [8.195503, 2.256394, 6.45174], [1.18261, 0.53862, 20.684841], [8.194304, 4.433462, 20.560056], [1.18261, 3.026624, 19.410249], [8.194219, 1.466407, 18.905475], [1.18261, 0.015695, 18.053173], [8.194458, 3.983671, 17.435827], [1.18261, 2.504444, 16.692242], [8.194406, 1.013131, 15.991212], [1.18261, 4.991618, 15.289116], [8.194303, 3.507706, 14.578682], [1.18261, 2.001592, 13.885328], [8.195133, 0.517756, 13.175563], [1.18261, 4.496728, 12.470438], [8.194991, 3.005474, 11.775071], [1.18261, 1.530132, 11.021715], [8.193497, 5.495156, 10.4161], [1.18261, 4.049535, 9.547488], [8.196309, 2.484639, 9.062561], [1.18261, 1.081477, 7.864505], [8.190568, 4.980063, 7.787575]]}}, {"cell": "Σ11(332) tilt boundary with one V", "site": "in place of one Ta, 0.0 Å from site 6, 14 neighbours at 2.82–3.34 Å and the next at 4.49, +1.6 µB", "energy_from_the_grain_eV": 0.081, "dft_version": "0.2.0", "k_mesh": [4, 6, 1], "energy_eV": -788509.8858049413, "stress_GPa": [[-0.7511, -0.0, -0.0], [-0.0, 0.2245, -0.103], [-0.0, -0.103, 0.9488]], "total_site_moment_bohr_magnetons": 1.55, "start_made_by": "relaxation in the learned potential PET-OMat", "start_angstrom": {"symbols": ["Ta", "Ta", "Ta", "Ta", "Ta", "Ta", "Ta", "Ta", "Ta", "Ta", "Ta", "Ta", "Ta", "Ta", "Ta", "Ta", "Ta", "Ta", "Ta", "Ta", "Ta", "Ta", "Ta", "Ta", "Ta", "Ta", "Ta", "Ta", "Ta", "Ta", "Ta", "Ta", "Ta", "Ta", "Ta", "Ta", "Ta", "Ta", "Ta", "Ta", "Ta", "Ta", "Ta", "Ta", "Ta", "Ta", "Ta", "Ta", "Ta", "Ta", "Ta", "Ta", "Ta", "Ta", "Ta", "Ta", "Ta", "Ta", "Ta", "Ta", "Ta", "Ta", "Ta", "Ta", "Ta", "Ta", "Ta", "Ta", "Ta", "Ta", "Ta", "Ta", "Ta", "Ta", "V", "Ta", "Ta", "Ta", "Ta", "Ta"], "cell": [[9.348517, 0.0, 0.0], [0.0, 5.481054, 0.0], [0.0, 0.0, 28.438871]], "positions": [[5.856869, 3.264927, 21.996859], [8.194022, 1.6759, 22.148751], [5.856869, 0.264361, 23.270372], [8.194058, 4.188873, 23.787815], [5.856869, 2.736796, 24.63149], [8.194264, 1.227463, 25.255303], [5.856869, 5.227539, 25.993212], [8.194266, 3.737992, 26.697807], [5.856869, 2.23327, 27.398581], [8.194208, 0.749258, 28.110268], [1.182611, 4.723496, 0.364686], [3.519605, 3.23779, 1.072674], [1.182611, 1.736653, 1.783354], [3.519014, 0.242125, 2.472423], [1.182611, 4.250836, 3.231125], [3.517038, 2.72968, 3.825618], [1.182611, 1.278584, 4.717329], [3.529731, 5.198225, 5.18287], [1.182611, 3.819332, 6.391394], [3.506334, 2.222772, 6.447458], [5.856869, 0.558176, 20.655706], [3.519443, 4.451342, 20.56652], [5.856869, 3.057485, 19.38271], [3.519516, 1.494806, 18.895686], [5.856869, 0.048401, 18.029207], [3.519665, 4.013736, 17.422764], [5.856869, 2.537831, 16.670008], [3.516874, 1.048449, 15.977972], [5.856869, 5.029721, 15.26959], [3.515068, 3.544789, 14.561843], [5.856869, 2.046395, 13.866226], [3.528639, 0.558603, 13.171845], [5.856869, 4.528731, 12.454084], [3.477325, 3.034052, 11.75807], [5.856869, 1.559781, 11.030098], [3.467145, 5.564242, 10.426469], [5.856869, 4.092337, 9.583673], [3.517628, 2.53931, 9.053828], [5.856869, 1.10896, 7.93485], [3.498374, 5.021981, 7.7963], [1.182611, 3.264917, 21.994422], [3.519717, 1.6759, 22.148751], [1.182611, 0.264058, 23.268349], [3.519681, 4.188873, 23.787815], [1.182611, 2.736647, 24.630075], [3.519475, 1.227463, 25.255303], [1.182611, 5.227465, 25.992183], [3.519473, 3.737992, 26.697807], [1.182611, 2.232986, 27.397878], [3.519531, 0.749258, 28.110268], [5.856869, 4.724199, 0.364883], [8.194134, 3.23779, 1.072674], [5.856869, 1.737806, 1.780774], [8.194724, 0.242125, 2.472423], [5.856869, 4.252411, 3.234021], [8.1967, 2.72968, 3.825618], [5.856869, 1.294773, 4.705483], [8.184008, 5.198225, 5.18287], [5.856869, 3.806249, 6.406707], [8.207404, 2.222772, 6.447458], [1.182611, 0.559793, 20.653063], [8.194295, 4.451342, 20.56652], [1.182611, 3.058306, 19.380035], [8.194222, 1.494806, 18.895686], [1.182611, 0.049723, 18.025951], [8.194074, 4.013736, 17.422764], [1.182611, 2.540861, 16.663711], [8.196865, 1.048449, 15.977972], [1.182611, 5.031475, 15.272522], [8.19867, 3.544789, 14.561843], [1.182611, 2.040968, 13.832117], [8.1851, 0.558603, 13.171845], [1.182611, 4.585428, 12.458547], [8.236414, 3.034052, 11.75807], [1.182611, 1.576294, 11.069957], [8.246594, 5.564242, 10.426469], [1.182611, 4.045894, 9.611877], [8.196111, 2.53931, 9.053828], [1.182611, 1.141695, 8.044915], [8.215365, 5.021981, 7.7963]]}, "relaxed_by_dft_angstrom": {"symbols": ["Ta", "Ta", "Ta", "Ta", "Ta", "Ta", "Ta", "Ta", "Ta", "Ta", "Ta", "Ta", "Ta", "Ta", "Ta", "Ta", "Ta", "Ta", "Ta", "Ta", "Ta", "Ta", "Ta", "Ta", "Ta", "Ta", "Ta", "Ta", "Ta", "Ta", "Ta", "Ta", "Ta", "Ta", "Ta", "Ta", "Ta", "Ta", "Ta", "Ta", "Ta", "Ta", "Ta", "Ta", "Ta", "Ta", "Ta", "Ta", "Ta", "Ta", "Ta", "Ta", "Ta", "Ta", "Ta", "Ta", "Ta", "Ta", "Ta", "Ta", "Ta", "Ta", "Ta", "Ta", "Ta", "Ta", "Ta", "Ta", "Ta", "Ta", "Ta", "Ta", "Ta", "Ta", "V", "Ta", "Ta", "Ta", "Ta", "Ta"], "cell": [[9.348517, 0.0, 0.0], [0.0, 5.481054, 0.0], [0.0, 0.0, 28.438871]], "positions": [[5.856869, 3.273196, 22.004173], [8.19444, 1.686699, 22.135817], [5.856869, 0.27732, 23.277068], [8.194465, 4.199699, 23.785392], [5.856869, 2.747477, 24.635391], [8.194261, 1.235585, 25.253784], [5.856869, 5.236339, 25.995577], [8.194163, 3.744991, 26.697124], [5.856869, 2.241268, 27.398875], [8.194395, 0.757562, 28.109027], [1.182611, 4.731808, 0.363903], [3.519874, 3.248286, 1.072328], [1.182611, 1.746121, 1.777971], [3.519079, 0.253042, 2.472505], [1.182611, 4.259285, 3.226044], [3.519457, 2.74218, 3.828739], [1.182611, 1.296397, 4.704249], [3.520613, 5.213081, 5.184924], [1.182611, 3.816948, 6.380238], [3.519419, 2.235388, 6.451154], [5.856869, 0.54518, 20.665891], [3.519061, 4.440412, 20.558064], [5.856869, 3.04119, 19.393032], [3.519306, 1.484553, 18.895179], [5.856869, 0.036813, 18.040049], [3.520552, 4.00756, 17.423172], [5.856869, 2.528561, 16.681974], [3.516142, 1.046269, 15.981476], [5.856869, 5.019109, 15.284394], [3.513182, 3.541127, 14.567474], [5.856869, 2.042398, 13.872388], [3.526524, 0.553586, 13.17829], [5.856869, 4.534689, 12.463101], [3.498345, 3.032668, 11.7655], [5.856869, 1.55705, 11.03295], [3.484667, 5.540297, 10.432181], [5.856869, 4.069045, 9.586332], [3.50825, 2.521642, 9.056012], [5.856869, 1.103218, 7.952533], [3.513151, 5.005484, 7.798939], [1.182611, 3.273854, 22.003188], [3.519298, 1.686699, 22.135817], [1.182611, 0.277204, 23.276747], [3.519274, 4.199699, 23.785392], [1.182611, 2.74814, 24.635463], [3.519477, 1.235585, 25.253784], [1.182611, 5.23668, 25.995885], [3.519575, 3.744991, 26.697124], [1.182611, 2.241656, 27.398933], [3.519343, 0.757562, 28.109027], [5.856869, 4.732284, 0.362316], [8.193865, 3.248286, 1.072328], [5.856869, 1.74523, 1.778019], [8.194659, 0.253042, 2.472505], [5.856869, 4.261974, 3.223147], [8.194281, 2.74218, 3.828739], [5.856869, 1.297505, 4.700634], [8.193126, 5.213081, 5.184924], [5.856869, 3.823998, 6.367295], [8.194319, 2.235388, 6.451154], [1.182611, 0.547491, 20.663546], [8.194678, 4.440412, 20.558064], [1.182611, 3.040855, 19.38964], [8.194433, 1.484553, 18.895179], [1.182611, 0.037465, 18.033854], [8.193187, 4.00756, 17.423172], [1.182611, 2.533896, 16.672179], [8.197597, 1.046269, 15.981476], [1.182611, 5.026992, 15.273718], [8.200556, 3.541127, 14.567474], [1.182611, 2.043917, 13.846006], [8.187214, 0.553586, 13.17829], [1.182611, 4.57562, 12.449702], [8.215393, 3.032668, 11.7655], [1.182611, 1.566049, 11.050796], [8.229072, 5.540297, 10.432181], [1.182611, 4.040659, 9.595034], [8.205489, 2.521642, 9.056012], [1.182611, 1.103231, 7.960191], [8.200587, 5.005484, 7.798939]]}}, {"cell": "clean Σ5(310) tilt boundary", "k_mesh": [3, 3, 2], "energy_eV": -1073966.1591123475, "stress_GPa": [[4.445, -0.6152, -0.0], [-0.6152, 2.4712, -0.0], [-0.0, -0.0, -0.3537]], "total_site_moment_bohr_magnetons": 0.0, "start_made_by": "relaxation in the learned potential PET-OMat", "start_angstrom": {"symbols": ["Ta", "Ta", "Ta", "Ta", "Ta", "Ta", "Ta", "Ta", "Ta", "Ta", "Ta", "Ta", "Ta", "Ta", "Ta", "Ta", "Ta", "Ta", "Ta", "Ta", "Ta", "Ta", "Ta", "Ta", "Ta", "Ta", "Ta", "Ta", "Ta", "Ta", "Ta", "Ta", "Ta", "Ta", "Ta", "Ta", "Ta", "Ta", "Ta", "Ta", "Ta", "Ta", "Ta", "Ta", "Ta", "Ta", "Ta", "Ta", "Ta", "Ta", "Ta", "Ta", "Ta", "Ta", "Ta", "Ta", "Ta", "Ta", "Ta", "Ta", "Ta", "Ta", "Ta", "Ta", "Ta", "Ta", "Ta", "Ta", "Ta", "Ta", "Ta", "Ta", "Ta", "Ta", "Ta", "Ta", "Ta", "Ta", "Ta", "Ta", "Ta", "Ta", "Ta", "Ta", "Ta", "Ta", "Ta", "Ta", "Ta", "Ta", "Ta", "Ta", "Ta", "Ta", "Ta", "Ta", "Ta", "Ta", "Ta", "Ta", "Ta", "Ta", "Ta", "Ta", "Ta", "Ta", "Ta", "Ta"], "cell": [[9.9156, 0.0, 0.0], [0.0, 10.45196, 0.0], [0.0, 0.0, 19.384134]], "positions": [[1.905677, 3.169323, 15.113275], [3.270764, 1.072866, 16.340495], [3.306898, 4.195458, 17.277204], [1.675744, 2.128927, 18.342843], [9.922451, 0.007897, 19.390489], [3.295758, 3.112848, 1.054], [1.664604, 1.046316, 2.11964], [1.700738, 4.168909, 3.056348], [3.065825, 2.072451, 4.283569], [1.079377, 0.556333, 13.975636], [4.097064, 3.685856, 12.748415], [2.480598, 1.582468, 11.811707], [2.502044, 4.741917, 10.746067], [0.833151, 2.620887, 9.698422], [2.469458, 0.499858, 8.650776], [2.490904, 3.659306, 7.585136], [0.874438, 1.555919, 6.648428], [3.892125, 4.685441, 5.421208], [3.558277, 8.395303, 15.113275], [4.923364, 6.298846, 16.340495], [4.959498, 9.421438, 17.277204], [3.328344, 7.354907, 18.342843], [1.659451, 5.233877, 19.390489], [4.948358, 8.338828, 1.054], [3.317204, 6.272296, 2.11964], [3.353338, 9.394889, 3.056348], [4.718425, 7.298431, 4.283569], [2.731977, 5.782313, 13.975636], [5.749664, 8.911836, 12.748415], [4.133198, 6.808448, 11.811707], [4.154644, 9.967897, 10.746067], [2.485751, 7.846867, 9.698422], [4.122058, 5.725838, 8.650776], [4.143504, 8.885286, 7.585136], [2.527038, 6.781899, 6.648428], [5.544725, 9.911421, 5.421208], [5.210877, 3.169323, 15.113275], [6.575964, 1.072866, 16.340495], [6.612098, 4.195458, 17.277204], [4.980944, 2.128927, 18.342843], [3.312051, 0.007897, 19.390489], [6.600958, 3.112848, 1.054], [4.969804, 1.046316, 2.11964], [5.005938, 4.168909, 3.056348], [6.371025, 2.072451, 4.283569], [4.384577, 0.556333, 13.975636], [7.402264, 3.685856, 12.748415], [5.785798, 1.582468, 11.811707], [5.807244, 4.741917, 10.746067], [4.138351, 2.620887, 9.698422], [5.774658, 0.499858, 8.650776], [5.796104, 3.659306, 7.585136], [4.179638, 1.555919, 6.648428], [7.197325, 4.685441, 5.421208], [6.863477, 8.395303, 15.113275], [8.228564, 6.298846, 16.340495], [8.264698, 9.421438, 17.277204], [6.633544, 7.354907, 18.342843], [4.964651, 5.233877, 19.390489], [8.253558, 8.338828, 1.054], [6.622404, 6.272296, 2.11964], [6.658538, 9.394889, 3.056348], [8.023625, 7.298431, 4.283569], [6.037177, 5.782313, 13.975636], [9.054864, 8.911836, 12.748415], [7.438398, 6.808448, 11.811707], [7.459844, 9.967897, 10.746067], [5.790951, 7.846867, 9.698422], [7.427258, 5.725838, 8.650776], [7.448704, 8.885286, 7.585136], [5.832238, 6.781899, 6.648428], [8.849925, 9.911421, 5.421208], [8.516077, 3.169323, 15.113275], [9.881164, 1.072866, 16.340495], [9.917298, 4.195458, 17.277204], [8.286144, 2.128927, 18.342843], [6.617251, 0.007897, 19.390489], [9.906158, 3.112848, 1.054], [8.275004, 1.046316, 2.11964], [8.311138, 4.168909, 3.056348], [9.676225, 2.072451, 4.283569], [7.689777, 0.556333, 13.975636], [0.791864, 3.685856, 12.748415], [9.090998, 1.582468, 11.811707], [9.112444, 4.741917, 10.746067], [7.443551, 2.620887, 9.698422], [9.079858, 0.499858, 8.650776], [9.101304, 3.659306, 7.585136], [7.484838, 1.555919, 6.648428], [0.586925, 4.685441, 5.421208], [0.253077, 8.395303, 15.113275], [1.618164, 6.298846, 16.340495], [1.654298, 9.421438, 17.277204], [0.023144, 7.354907, 18.342843], [8.269851, 5.233877, 19.390489], [1.643158, 8.338828, 1.054], [9.927604, 6.272296, 2.11964], [0.048138, 9.394889, 3.056348], [1.413225, 7.298431, 4.283569], [9.342377, 5.782313, 13.975636], [2.444464, 8.911836, 12.748415], [0.827998, 6.808448, 11.811707], [0.849444, 9.967897, 10.746067], [9.096151, 7.846867, 9.698422], [0.816858, 5.725838, 8.650776], [0.838304, 8.885286, 7.585136], [9.137438, 6.781899, 6.648428], [2.239525, 9.911421, 5.421208]]}, "relaxed_by_dft_angstrom": {"symbols": ["Ta", "Ta", "Ta", "Ta", "Ta", "Ta", "Ta", "Ta", "Ta", "Ta", "Ta", "Ta", "Ta", "Ta", "Ta", "Ta", "Ta", "Ta", "Ta", "Ta", "Ta", "Ta", "Ta", "Ta", "Ta", "Ta", "Ta", "Ta", "Ta", "Ta", "Ta", "Ta", "Ta", "Ta", "Ta", "Ta", "Ta", "Ta", "Ta", "Ta", "Ta", "Ta", "Ta", "Ta", "Ta", "Ta", "Ta", "Ta", "Ta", "Ta", "Ta", "Ta", "Ta", "Ta", "Ta", "Ta", "Ta", "Ta", "Ta", "Ta", "Ta", "Ta", "Ta", "Ta", "Ta", "Ta", "Ta", "Ta", "Ta", "Ta", "Ta", "Ta", "Ta", "Ta", "Ta", "Ta", "Ta", "Ta", "Ta", "Ta", "Ta", "Ta", "Ta", "Ta", "Ta", "Ta", "Ta", "Ta", "Ta", "Ta", "Ta", "Ta", "Ta", "Ta", "Ta", "Ta", "Ta", "Ta", "Ta", "Ta", "Ta", "Ta", "Ta", "Ta", "Ta", "Ta", "Ta", "Ta"], "cell": [[9.9156, 0.0, 0.0], [0.0, 10.45196, 0.0], [0.0, 0.0, 19.384134]], "positions": [[1.894236, 3.07881, 15.076923], [3.283706, 1.064273, 16.367725], [3.313852, 4.16955, 17.258926], [1.668382, 2.124021, 18.364263], [9.922451, 0.007897, 19.390489], [3.30312, 3.117753, 1.03258], [1.65765, 1.072225, 2.137918], [1.687796, 4.177501, 3.029118], [3.077266, 2.162964, 4.31992], [1.067936, 0.46582, 14.011987], [4.110006, 3.677263, 12.721185], [2.487552, 1.55656, 11.829985], [2.494682, 4.737011, 10.724647], [0.833151, 2.620887, 9.698422], [2.47682, 0.504763, 8.672196], [2.48395, 3.685215, 7.566859], [0.861496, 1.564511, 6.675658], [3.903566, 4.775954, 5.384856], [3.546836, 8.30479, 15.076923], [4.936306, 6.290253, 16.367725], [4.966452, 9.39553, 17.258926], [3.320982, 7.350001, 18.364263], [1.659451, 5.233877, 19.390489], [4.95572, 8.343733, 1.03258], [3.31025, 6.298205, 2.137918], [3.340396, 9.403481, 3.029118], [4.729866, 7.388944, 4.31992], [2.720536, 5.6918, 14.011987], [5.762606, 8.903243, 12.721185], [4.140152, 6.78254, 11.829985], [4.147282, 9.962991, 10.724647], [2.485751, 7.846867, 9.698422], [4.12942, 5.730743, 8.672196], [4.13655, 8.911195, 7.566859], [2.514096, 6.790491, 6.675658], [5.556166, 10.001934, 5.384856], [5.199436, 3.07881, 15.076923], [6.588906, 1.064273, 16.367725], [6.619052, 4.16955, 17.258926], [4.973582, 2.124021, 18.364263], [3.312051, 0.007897, 19.390489], [6.60832, 3.117753, 1.03258], [4.96285, 1.072225, 2.137918], [4.992996, 4.177501, 3.029118], [6.382466, 2.162964, 4.31992], [4.373136, 0.46582, 14.011987], [7.415206, 3.677263, 12.721185], [5.792752, 1.55656, 11.829985], [5.799882, 4.737011, 10.724647], [4.138351, 2.620887, 9.698422], [5.78202, 0.504763, 8.672196], [5.78915, 3.685215, 7.566859], [4.166696, 1.564511, 6.675658], [7.208766, 4.775954, 5.384856], [6.852036, 8.30479, 15.076923], [8.241506, 6.290253, 16.367725], [8.271652, 9.39553, 17.258926], [6.626182, 7.350001, 18.364263], [4.964651, 5.233877, 19.390489], [8.26092, 8.343733, 1.03258], [6.61545, 6.298205, 2.137918], [6.645596, 9.403481, 3.029118], [8.035066, 7.388944, 4.31992], [6.025736, 5.6918, 14.011987], [9.067806, 8.903243, 12.721185], [7.445352, 6.78254, 11.829985], [7.452482, 9.962991, 10.724647], [5.790951, 7.846867, 9.698422], [7.43462, 5.730743, 8.672196], [7.44175, 8.911195, 7.566859], [5.819296, 6.790491, 6.675658], [8.861366, 10.001934, 5.384856], [8.504636, 3.07881, 15.076923], [9.894106, 1.064273, 16.367725], [9.924252, 4.16955, 17.258926], [8.278782, 2.124021, 18.364263], [6.617251, 0.007897, 19.390489], [9.91352, 3.117753, 1.03258], [8.26805, 1.072225, 2.137918], [8.298196, 4.177501, 3.029118], [9.687666, 2.162964, 4.31992], [7.678336, 0.46582, 14.011987], [0.804806, 3.677263, 12.721185], [9.097952, 1.55656, 11.829985], [9.105082, 4.737011, 10.724647], [7.443551, 2.620887, 9.698422], [9.08722, 0.504763, 8.672196], [9.09435, 3.685215, 7.566859], [7.471896, 1.564511, 6.675658], [0.598366, 4.775954, 5.384856], [0.241636, 8.30479, 15.076923], [1.631106, 6.290253, 16.367725], [1.661252, 9.39553, 17.258926], [0.015782, 7.350001, 18.364263], [8.269851, 5.233877, 19.390489], [1.65052, 8.343733, 1.03258], [9.92065, 6.298205, 2.137918], [0.035196, 9.403481, 3.029118], [1.424666, 7.388944, 4.31992], [9.330936, 5.6918, 14.011987], [2.457406, 8.903243, 12.721185], [0.834952, 6.78254, 11.829985], [0.842082, 9.962991, 10.724647], [9.096151, 7.846867, 9.698422], [0.82422, 5.730743, 8.672196], [0.83135, 8.911195, 7.566859], [9.124496, 6.790491, 6.675658], [2.250966, 10.001934, 5.384856]]}}, {"cell": "Σ5(310) tilt boundary with one V", "site": "in place of one Ta, 0.1 Å from site 2, 13 neighbours at 2.58–3.51 Å and the next at 4.47, +0.9 µB", "energy_from_the_grain_eV": -0.354, "dft_version": "0.2.0", "k_mesh": [3, 3, 2], "energy_eV": -1066939.095320948, "stress_GPa": [[4.4331, -0.4731, -0.0112], [-0.4731, 2.5832, 0.0981], [-0.0112, 0.0981, 0.2732]], "total_site_moment_bohr_magnetons": 0.77, "start_made_by": "relaxation in the learned potential PET-OMat", "start_angstrom": {"symbols": ["Ta", "Ta", "Ta", "Ta", "Ta", "Ta", "Ta", "Ta", "Ta", "Ta", "Ta", "Ta", "Ta", "Ta", "Ta", "Ta", "V", "Ta", "Ta", "Ta", "Ta", "Ta", "Ta", "Ta", "Ta", "Ta", "Ta", "Ta", "Ta", "Ta", "Ta", "Ta", "Ta", "Ta", "Ta", "Ta", "Ta", "Ta", "Ta", "Ta", "Ta", "Ta", "Ta", "Ta", "Ta", "Ta", "Ta", "Ta", "Ta", "Ta", "Ta", "Ta", "Ta", "Ta", "Ta", "Ta", "Ta", "Ta", "Ta", "Ta", "Ta", "Ta", "Ta", "Ta", "Ta", "Ta", "Ta", "Ta", "Ta", "Ta", "Ta", "Ta", "Ta", "Ta", "Ta", "Ta", "Ta", "Ta", "Ta", "Ta", "Ta", "Ta", "Ta", "Ta", "Ta", "Ta", "Ta", "Ta", "Ta", "Ta", "Ta", "Ta", "Ta", "Ta", "Ta", "Ta", "Ta", "Ta", "Ta", "Ta", "Ta", "Ta", "Ta", "Ta", "Ta", "Ta", "Ta", "Ta"], "cell": [[9.9156, 0.0, 0.0], [0.0, 10.45196, 0.0], [0.0, 0.0, 19.384134]], "positions": [[1.891549, 3.086271, 15.078168], [3.286579, 1.070102, 16.371955], [3.316991, 4.173278, 17.266923], [1.672516, 2.127596, 18.378012], [9.925036, 0.015807, 19.404609], [3.306478, 3.128443, 1.032945], [1.683442, 1.073582, 2.169993], [1.690657, 4.214185, 3.013358], [2.994252, 2.264765, 4.360691], [1.066995, 0.465919, 14.014517], [4.106671, 3.669969, 12.717291], [2.488481, 1.543601, 11.82179], [2.493141, 4.724667, 10.712358], [0.83079, 2.611612, 9.692627], [2.454219, 0.514699, 8.635872], [2.454808, 3.633839, 7.528455], [0.816928, 1.562357, 6.77306], [3.996772, 4.759289, 5.42775], [3.544301, 8.312747, 15.083538], [4.941081, 6.296021, 16.373635], [4.96617, 9.401923, 17.272846], [3.325592, 7.360527, 18.380017], [1.663239, 5.249487, 19.406374], [4.943681, 8.355142, 1.061478], [3.305797, 6.336321, 2.160388], [3.352434, 9.404238, 3.137561], [4.87964, 7.332353, 4.275026], [2.720027, 5.696909, 14.013001], [5.75587, 8.895514, 12.71822], [4.13637, 6.773525, 11.817843], [4.140803, 9.953849, 10.710639], [2.484089, 7.842495, 9.686552], [4.110172, 5.712701, 8.657456], [4.098115, 8.92431, 7.531469], [2.521945, 6.768042, 6.644414], [5.657346, 9.961273, 5.421768], [5.200225, 3.081639, 15.078783], [6.590787, 1.067059, 16.37473], [6.623639, 4.172351, 17.262989], [4.976369, 2.125904, 18.374323], [3.314568, 0.016257, 19.409905], [6.619349, 3.116551, 1.045471], [4.943052, 1.079617, 2.164244], [4.994745, 4.203401, 3.018764], [6.336145, 2.198957, 4.349529], [4.374622, 0.46736, 14.01265], [7.410905, 3.667346, 12.723374], [5.787737, 1.545931, 11.821826], [5.796219, 4.723825, 10.722042], [4.127742, 2.610181, 9.686574], [5.774792, 0.490671, 8.658593], [5.79848, 3.656641, 7.565783], [4.171976, 1.538419, 6.644337], [7.182502, 4.805932, 5.380744], [6.844616, 8.310206, 15.081879], [8.247044, 6.296647, 16.365887], [8.273661, 9.398566, 17.265024], [6.630273, 7.354686, 18.367079], [4.969911, 5.240282, 19.393385], [8.26187, 8.349569, 1.024842], [6.650557, 6.288938, 2.125415], [6.646471, 9.419839, 3.019701], [8.042858, 7.400205, 4.324606], [6.022818, 5.692025, 14.012691], [9.064793, 8.894558, 12.723785], [7.443583, 6.771602, 11.829786], [7.450265, 9.953919, 10.723904], [5.780084, 7.838826, 9.697432], [7.438186, 5.706771, 8.681632], [7.448548, 8.899068, 7.591106], [5.816339, 6.799621, 6.705648], [8.921842, 9.98325, 5.420522], [8.512041, 3.075051, 15.078623], [9.899994, 1.067187, 16.379265], [9.925794, 4.175514, 17.264924], [8.280765, 2.127205, 18.377722], [6.616133, 0.015482, 19.409039], [9.915477, 3.121302, 1.04435], [8.262624, 1.105536, 2.179093], [8.329066, 4.138303, 3.063335], [9.804807, 2.143629, 4.433426], [7.674428, 0.464103, 14.012921], [0.80518, 3.666657, 12.713195], [9.093676, 1.545587, 11.827988], [9.100098, 4.72328, 10.720708], [7.442566, 2.607828, 9.692288], [9.098253, 0.502284, 8.659072], [9.115022, 3.649496, 7.538814], [7.48463, 1.54802, 6.664695], [0.61436, 4.814759, 5.371454], [0.2504, 8.304091, 15.07912], [1.637739, 6.296245, 16.37685], [1.664524, 9.401306, 17.271384], [0.020415, 7.35803, 18.372009], [8.277816, 5.234974, 19.396011], [1.672869, 8.3645, 1.060916], [9.920547, 6.31012, 2.153096], [0.009521, 9.443319, 3.013171], [1.341661, 7.525365, 4.363852], [9.345606, 5.682494, 14.017239], [2.456821, 8.897941, 12.717239], [0.833964, 6.773082, 11.823515], [0.837616, 9.952392, 10.720434], [9.093353, 7.831629, 9.705928], [0.831862, 5.707912, 8.656086], [0.843335, 8.88427, 7.568758], [9.116311, 6.776951, 6.690364], [2.049138, 10.231331, 5.387191]]}, "relaxed_by_dft_angstrom": {"symbols": ["Ta", "Ta", "Ta", "Ta", "Ta", "Ta", "Ta", "Ta", "Ta", "Ta", "Ta", "Ta", "Ta", "Ta", "Ta", "Ta", "V", "Ta", "Ta", "Ta", "Ta", "Ta", "Ta", "Ta", "Ta", "Ta", "Ta", "Ta", "Ta", "Ta", "Ta", "Ta", "Ta", "Ta", "Ta", "Ta", "Ta", "Ta", "Ta", "Ta", "Ta", "Ta", "Ta", "Ta", "Ta", "Ta", "Ta", "Ta", "Ta", "Ta", "Ta", "Ta", "Ta", "Ta", "Ta", "Ta", "Ta", "Ta", "Ta", "Ta", "Ta", "Ta", "Ta", "Ta", "Ta", "Ta", "Ta", "Ta", "Ta", "Ta", "Ta", "Ta", "Ta", "Ta", "Ta", "Ta", "Ta", "Ta", "Ta", "Ta", "Ta", "Ta", "Ta", "Ta", "Ta", "Ta", "Ta", "Ta", "Ta", "Ta", "Ta", "Ta", "Ta", "Ta", "Ta", "Ta", "Ta", "Ta", "Ta", "Ta", "Ta", "Ta", "Ta", "Ta", "Ta", "Ta", "Ta", "Ta"], "cell": [[9.9156, 0.0, 0.0], [0.0, 10.45196, 0.0], [0.0, 0.0, 19.384134]], "positions": [[1.796183, 3.150378, 15.11404], [3.267724, 1.090873, 16.326808], [3.323485, 4.175138, 17.26636], [1.694134, 2.138538, 18.368599], [9.942541, 0.020734, 19.403644], [3.314403, 3.134576, 1.02485], [1.711652, 1.062169, 2.143253], [1.706264, 4.214225, 3.0155], [2.999494, 2.210157, 4.3297], [0.9528, 0.517589, 13.988345], [4.085394, 3.6747, 12.726557], [2.499235, 1.527518, 11.835004], [2.49041, 4.720386, 10.702878], [0.822557, 2.609191, 9.688186], [2.460187, 0.502716, 8.641172], [2.452674, 3.618375, 7.529712], [0.794979, 1.577194, 6.77255], [4.062123, 4.692846, 5.464415], [3.619808, 8.282428, 15.084134], [4.960358, 6.289436, 16.411948], [4.946961, 9.433116, 17.29309], [3.329645, 7.367904, 18.397035], [1.66876, 5.262527, 19.410514], [4.940252, 8.35651, 1.080366], [3.307271, 6.345686, 2.18144], [3.387314, 9.405722, 3.181745], [4.957346, 7.287462, 4.264712], [2.682196, 5.730574, 13.986051], [5.769712, 8.869828, 12.68937], [4.097081, 6.790838, 11.797306], [4.121694, 9.950567, 10.714544], [2.479946, 7.843156, 9.679094], [4.091952, 5.70379, 8.64623], [4.078751, 8.925293, 7.510282], [2.536235, 6.759548, 6.60564], [5.696683, 9.942593, 5.414907], [5.227159, 3.063365, 15.067829], [6.607146, 1.059982, 16.379194], [6.651353, 4.171919, 17.251903], [4.976498, 2.136815, 18.359831], [3.324998, 0.021611, 19.409509], [6.628047, 3.125045, 1.053414], [4.944536, 1.080595, 2.158199], [4.978123, 4.220152, 3.015955], [6.30867, 2.210076, 4.341248], [4.46937, 0.417494, 14.019321], [7.386281, 3.686487, 12.766235], [5.774742, 1.563955, 11.812856], [5.788961, 4.725078, 10.738765], [4.12295, 2.597864, 9.686637], [5.766641, 0.482678, 8.644453], [5.801141, 3.635573, 7.59452], [4.181575, 1.53173, 6.625141], [7.139352, 4.808492, 5.39931], [6.749422, 8.373429, 15.115869], [8.228477, 6.317666, 16.323085], [8.279814, 9.400407, 17.266566], [6.650219, 7.368213, 18.36185], [4.983474, 5.244577, 19.394502], [8.27525, 8.355874, 1.020995], [6.677047, 6.272109, 2.107292], [6.658798, 9.419352, 3.001798], [8.049865, 7.381169, 4.29908], [5.908615, 5.741218, 13.988759], [9.049043, 8.901992, 12.72607], [7.456018, 6.754799, 11.850088], [7.449557, 9.956832, 10.714005], [5.770063, 7.835903, 9.693123], [7.432777, 5.706647, 8.688296], [7.455966, 8.890523, 7.601061], [5.79617, 6.802997, 6.728087], [8.953571, 9.950189, 5.449674], [8.581586, 3.046745, 15.081137], [9.917645, 1.061382, 16.415237], [9.909686, 4.207277, 17.282511], [8.28585, 2.137688, 18.390062], [6.617804, 0.025967, 19.410674], [9.918674, 3.129493, 1.058889], [8.255454, 1.119319, 2.176763], [8.356035, 4.147642, 3.095711], [9.849671, 2.104224, 4.399877], [7.630189, 0.499457, 13.980062], [0.814, 3.639447, 12.693113], [9.05678, 1.566179, 11.807017], [9.086915, 4.722982, 10.725068], [7.433138, 2.610189, 9.694559], [9.085404, 0.503473, 8.651774], [9.092651, 3.666577, 7.543054], [7.49208, 1.553109, 6.644277], [0.612666, 4.796014, 5.379169], [0.271492, 8.292623, 15.067944], [1.651209, 6.293938, 16.382243], [1.694894, 9.401972, 17.260569], [0.024379, 7.371921, 18.362942], [8.287004, 5.241584, 19.392952], [1.686241, 8.371013, 1.077723], [9.92533, 6.307035, 2.141229], [0.005831, 9.479482, 3.014071], [1.268996, 7.516053, 4.358319], [9.440469, 5.638124, 14.026703], [2.428937, 8.912981, 12.760464], [0.82687, 6.789916, 11.81404], [0.838537, 9.955423, 10.731754], [9.091193, 7.823531, 9.710948], [0.831286, 5.703071, 8.642221], [0.847171, 8.860598, 7.586882], [9.102289, 6.775098, 6.684059], [2.010712, 10.182539, 5.417146]]}}, {"cell": "Σ5(310) tilt boundary with one V", "site": "interstitial, with like sites only 2.81 Å apart, 10 neighbours at 2.39–3.25 Å and the next at 3.96", "energy_from_the_grain_eV": -0.259, "dft_version": "0.2.0", "k_mesh": [3, 3, 2], "energy_eV": -1076883.303245835, "stress_GPa": [[1.9218, -0.3771, 0.5133], [-0.3771, 1.1645, -0.0163], [0.5133, -0.0163, -1.301]], "total_site_moment_bohr_magnetons": 0.0, "start_made_by": "relaxation in the learned potential PET-OMat", "start_angstrom": {"symbols": ["Ta", "Ta", "Ta", "Ta", "Ta", "Ta", "Ta", "Ta", "Ta", "Ta", "Ta", "Ta", "Ta", "Ta", "Ta", "Ta", "Ta", "Ta", "Ta", "Ta", "Ta", "Ta", "Ta", "Ta", "Ta", "Ta", "Ta", "Ta", "Ta", "Ta", "Ta", "Ta", "Ta", "Ta", "Ta", "Ta", "Ta", "Ta", "Ta", "Ta", "Ta", "Ta", "Ta", "Ta", "Ta", "Ta", "Ta", "Ta", "Ta", "Ta", "Ta", "Ta", "Ta", "Ta", "Ta", "Ta", "Ta", "Ta", "Ta", "Ta", "Ta", "Ta", "Ta", "Ta", "Ta", "Ta", "Ta", "Ta", "Ta", "Ta", "Ta", "Ta", "Ta", "Ta", "Ta", "Ta", "Ta", "Ta", "Ta", "Ta", "Ta", "Ta", "Ta", "Ta", "Ta", "Ta", "Ta", "Ta", "Ta", "Ta", "Ta", "Ta", "Ta", "Ta", "Ta", "Ta", "Ta", "Ta", "Ta", "Ta", "Ta", "Ta", "Ta", "Ta", "Ta", "Ta", "Ta", "Ta", "V"], "cell": [[9.9156, 0.0, 0.0], [0.0, 10.45196, 0.0], [0.0, 0.0, 19.384134]], "positions": [[1.9506, 3.05764, 15.067472], [3.333195, 1.079283, 16.383097], [3.370514, 4.185, 17.248692], [1.734006, 2.15134, 18.337049], [10.00618, -0.012309, 19.302377], [3.402178, 3.1447, 1.021958], [1.760171, 1.0522, 2.021294], [1.750683, 4.243652, 2.988699], [2.910873, 2.13888, 4.37903], [1.063484, 0.46389, 14.017169], [4.073854, 3.686176, 12.73847], [2.431069, 1.574893, 11.861653], [2.423136, 4.751996, 10.762001], [0.740838, 2.643107, 9.734592], [2.365517, 0.486896, 8.767269], [2.368596, 3.72078, 7.636096], [0.734714, 1.577606, 6.727302], [3.779076, 4.915244, 5.367334], [3.56529, 8.302819, 15.077548], [4.975818, 6.305303, 16.378108], [5.012457, 9.401731, 17.249825], [3.373635, 7.36423, 18.365704], [1.738108, 5.24937, 19.362669], [5.009852, 8.362836, 1.033434], [3.387624, 6.319716, 2.139635], [3.383521, 9.444013, 3.04075], [4.726069, 7.484737, 4.356288], [2.712801, 5.692274, 14.020994], [5.722368, 8.911632, 12.751411], [4.097079, 6.797129, 11.849399], [4.099081, 9.963558, 10.766479], [2.425806, 7.853323, 9.722632], [4.052264, 5.774146, 8.710823], [4.09213, 8.938995, 7.57269], [2.429255, 6.835613, 6.730201], [5.488911, 10.20233, 5.316696], [5.215722, 3.096849, 15.073364], [6.616297, 1.083859, 16.368255], [6.658801, 4.182257, 17.260915], [5.033288, 2.144979, 18.367436], [3.390972, 0.02108, 19.381659], [6.721094, 3.140373, 1.016222], [5.029732, 1.139385, 2.246105], [5.112244, 4.158377, 3.038058], [7.195921, 1.989226, 3.984913], [4.334263, 0.488727, 14.017087], [7.373352, 3.689744, 12.739769], [5.74988, 1.567696, 11.862923], [5.741, 4.752536, 10.733278], [4.047898, 2.636963, 9.770675], [5.733367, 0.511053, 8.749272], [5.668315, 3.741526, 7.659208], [3.910471, 1.48227, 6.886919], [7.092771, 4.832282, 5.366941], [6.882752, 8.2969, 15.0674], [8.274149, 6.297418, 16.376229], [8.306776, 9.402842, 17.228265], [6.671662, 7.363241, 18.364329], [5.032321, 5.248087, 19.403421], [8.314789, 8.353845, 1.00258], [6.668643, 6.318689, 2.146883], [6.696594, 9.41226, 3.011587], [8.031514, 7.447705, 4.327768], [6.001785, 5.710195, 14.012674], [9.025758, 8.903282, 12.742494], [7.392693, 6.800846, 11.835406], [7.397685, 9.967893, 10.75075], [5.734824, 7.870434, 9.710569], [7.381087, 5.773156, 8.689261], [7.375635, 8.947574, 7.551486], [5.762911, 6.819026, 6.703324], [8.869703, 10.031252, 5.40885], [8.500335, 3.096426, 15.078022], [9.927334, 1.084624, 16.347257], [9.981775, 4.181747, 17.230826], [8.336631, 2.147603, 18.330808], [6.641333, 0.011097, 19.348133], [10.016983, 3.169553, 0.971323], [8.438631, 1.008812, 1.916772], [8.470334, 4.26699, 3.03719], [10.011816, 2.075055, 4.143475], [7.660316, 0.481128, 14.01763], [0.756903, 3.693489, 12.765359], [9.051596, 1.573571, 11.854305], [9.044336, 4.750072, 10.75413], [7.375898, 2.631596, 9.737502], [9.010866, 0.511915, 8.709255], [8.981889, 3.721433, 7.590159], [7.339848, 1.597178, 6.726522], [0.653131, 4.684241, 5.413638], [0.249497, 8.305351, 15.075548], [1.668383, 6.304455, 16.366914], [1.71169, 9.40205, 17.230245], [0.068906, 7.360801, 18.344556], [8.329533, 5.256098, 19.363665], [1.718405, 8.352684, 1.018499], [9.972155, 6.334131, 2.09779], [0.102204, 9.38691, 3.03423], [1.484796, 7.340927, 4.299198], [9.271191, 5.726573, 13.999622], [2.422623, 8.898916, 12.745558], [0.790074, 6.79135, 11.848907], [0.775122, 9.959377, 10.763908], [9.026291, 7.854252, 9.707197], [0.738912, 5.73476, 8.702115], [0.742193, 8.919827, 7.604214], [9.075783, 6.773213, 6.662743], [2.171391, 9.949989, 5.401556], [5.292067, 2.61158, 5.178575]]}, "relaxed_by_dft_angstrom": {"symbols": ["Ta", "Ta", "Ta", "Ta", "Ta", "Ta", "Ta", "Ta", "Ta", "Ta", "Ta", "Ta", "Ta", "Ta", "Ta", "Ta", "Ta", "Ta", "Ta", "Ta", "Ta", "Ta", "Ta", "Ta", "Ta", "Ta", "Ta", "Ta", "Ta", "Ta", "Ta", "Ta", "Ta", "Ta", "Ta", "Ta", "Ta", "Ta", "Ta", "Ta", "Ta", "Ta", "Ta", "Ta", "Ta", "Ta", "Ta", "Ta", "Ta", "Ta", "Ta", "Ta", "Ta", "Ta", "Ta", "Ta", "Ta", "Ta", "Ta", "Ta", "Ta", "Ta", "Ta", "Ta", "Ta", "Ta", "Ta", "Ta", "Ta", "Ta", "Ta", "Ta", "Ta", "Ta", "Ta", "Ta", "Ta", "Ta", "Ta", "Ta", "Ta", "Ta", "Ta", "Ta", "Ta", "Ta", "Ta", "Ta", "Ta", "Ta", "Ta", "Ta", "Ta", "Ta", "Ta", "Ta", "Ta", "Ta", "Ta", "Ta", "Ta", "Ta", "Ta", "Ta", "Ta", "Ta", "Ta", "Ta", "V"], "cell": [[9.9156, 0.0, 0.0], [0.0, 10.45196, 0.0], [0.0, 0.0, 19.384134]], "positions": [[1.977306, 3.059984, 15.059113], [3.384126, 1.103684, 16.395661], [3.448701, 4.207887, 17.239987], [1.783532, 2.196603, 18.337403], [10.065264, 0.035927, 19.318086], [3.44383, 3.185859, 1.036287], [1.810467, 1.040657, 2.032709], [1.78039, 4.306982, 2.982525], [2.848631, 2.174508, 4.348783], [1.143644, 0.408837, 14.019138], [4.002797, 3.681866, 12.818866], [2.381854, 1.567724, 11.83327], [2.387403, 4.716681, 10.786091], [0.698306, 2.597293, 9.72666], [2.32499, 0.454801, 8.724073], [2.353753, 3.662247, 7.644344], [0.682106, 1.596235, 6.719429], [3.773387, 4.882416, 5.423309], [3.493327, 8.37314, 15.109102], [5.011853, 6.367925, 16.358184], [5.066048, 9.44189, 17.248504], [3.447255, 7.424465, 18.3723], [1.790828, 5.292188, 19.371324], [5.049467, 8.409582, 1.047078], [3.453897, 6.339544, 2.107355], [3.489327, 9.473892, 3.128306], [4.923362, 7.349745, 4.253029], [2.469392, 5.764529, 13.953141], [5.652482, 8.880609, 12.764594], [4.066425, 6.746487, 11.862453], [4.056124, 9.929849, 10.747559], [2.376789, 7.81737, 9.712411], [4.003409, 5.718035, 8.716467], [4.019646, 8.900118, 7.541604], [2.341439, 6.785463, 6.763441], [5.622761, 10.035804, 5.372673], [5.311886, 3.043046, 15.085391], [6.708878, 1.104734, 16.418735], [6.694128, 4.246893, 17.276088], [5.084692, 2.195632, 18.376773], [3.446184, 0.07046, 19.392075], [6.766666, 3.191298, 1.053224], [5.057362, 1.185486, 2.2549], [5.139096, 4.195752, 3.062417], [7.233293, 1.980744, 3.973944], [4.233572, 0.534603, 13.959284], [7.337589, 3.628263, 12.728706], [5.663344, 1.566498, 11.826063], [5.681808, 4.713029, 10.744884], [4.004105, 2.597053, 9.755819], [5.67175, 0.458116, 8.714448], [5.618081, 3.678919, 7.672368], [3.876133, 1.40465, 6.798759], [6.983096, 4.834969, 5.366714], [6.91189, 8.290392, 15.05442], [8.329956, 6.324711, 16.37918], [8.391835, 9.426817, 17.200329], [6.722883, 7.411582, 18.345359], [5.08744, 5.284364, 19.403906], [8.378194, 8.395458, 0.994385], [6.738957, 6.318099, 2.116277], [6.747366, 9.483577, 2.979238], [7.965057, 7.455756, 4.307778], [6.066957, 5.65842, 14.014406], [8.971271, 8.908737, 12.811375], [7.343809, 6.792981, 11.827637], [7.356752, 9.936792, 10.770357], [5.687789, 7.823109, 9.712321], [7.341155, 5.717763, 8.678051], [7.365516, 8.878599, 7.586176], [5.706421, 6.818928, 6.736314], [8.812074, 10.027398, 5.43541], [8.453076, 3.148126, 15.102079], [9.962896, 1.145468, 16.329803], [10.02988, 4.219413, 17.231403], [8.402673, 2.205497, 18.336571], [6.704067, 0.054123, 19.350159], [10.053478, 3.204746, 0.998048], [8.505883, 1.033505, 1.92557], [8.539593, 4.345829, 3.104903], [10.02722, 2.058917, 4.116906], [7.442802, 0.526165, 13.953026], [0.688798, 3.650509, 12.774287], [9.014682, 1.524941, 11.85986], [8.995022, 4.707758, 10.746367], [7.331807, 2.585131, 9.730664], [8.956732, 0.469518, 8.693283], [8.926488, 3.691199, 7.563307], [7.284145, 1.582949, 6.724243], [0.69214, 4.657945, 5.434371], [0.372979, 8.239475, 15.076582], [1.767716, 6.321838, 16.430323], [1.739431, 9.46732, 17.257825], [0.121133, 7.413274, 18.354712], [8.388128, 5.309368, 19.374033], [1.780335, 8.406928, 1.059539], [10.019849, 6.394039, 2.118719], [0.133632, 9.396844, 3.077368], [1.662744, 7.33215, 4.250657], [9.202326, 5.748672, 13.952664], [2.398233, 8.842668, 12.719437], [0.700111, 6.79491, 11.811163], [0.717815, 9.92496, 10.758771], [8.979639, 7.823576, 9.706917], [0.681275, 5.687864, 8.692662], [0.684056, 8.88252, 7.600432], [9.051501, 6.723227, 6.638014], [2.017718, 9.991691, 5.372674], [5.257291, 2.610812, 5.164347]]}}, {"cell": "Σ5(310) tilt boundary with one V", "site": "in place of one Ta, 0.0 Å from site 4, with like sites only 2.81 Å apart, 14 neighbours at 2.73–3.47 Å and the next at 4.52, +0.8 µB", "energy_from_the_grain_eV": -0.06, "dft_version": "0.2.0", "k_mesh": [3, 3, 2], "energy_eV": -1066938.8069519019, "stress_GPa": [[4.6347, -0.5534, 0.1109], [-0.5534, 2.688, -0.0024], [0.1109, -0.0024, 0.0902]], "total_site_moment_bohr_magnetons": 0.61, "start_made_by": "relaxation in the learned potential PET-OMat", "start_angstrom": {"symbols": ["Ta", "Ta", "Ta", "Ta", "Ta", "Ta", "Ta", "Ta", "Ta", "Ta", "Ta", "Ta", "Ta", "Ta", "Ta", "Ta", "Ta", "Ta", "Ta", "Ta", "Ta", "Ta", "Ta", "Ta", "Ta", "Ta", "Ta", "Ta", "Ta", "Ta", "Ta", "Ta", "Ta", "Ta", "Ta", "Ta", "Ta", "Ta", "Ta", "Ta", "Ta", "Ta", "Ta", "Ta", "Ta", "Ta", "Ta", "Ta", "Ta", "Ta", "Ta", "Ta", "Ta", "Ta", "Ta", "Ta", "Ta", "Ta", "Ta", "Ta", "Ta", "Ta", "Ta", "Ta", "Ta", "Ta", "V", "Ta", "Ta", "Ta", "Ta", "Ta", "Ta", "Ta", "Ta", "Ta", "Ta", "Ta", "Ta", "Ta", "Ta", "Ta", "Ta", "Ta", "Ta", "Ta", "Ta", "Ta", "Ta", "Ta", "Ta", "Ta", "Ta", "Ta", "Ta", "Ta", "Ta", "Ta", "Ta", "Ta", "Ta", "Ta", "Ta", "Ta", "Ta", "Ta", "Ta", "Ta"], "cell": [[9.9156, 0.0, 0.0], [0.0, 10.45196, 0.0], [0.0, 0.0, 19.384134]], "positions": [[1.876647, 3.095579, 15.086378], [3.280808, 1.074477, 16.355858], [3.301705, 4.180122, 17.26219], [1.667757, 2.132254, 18.366998], [9.917508, 0.016093, 19.392637], [3.297026, 3.126313, 1.036268], [1.654691, 1.081338, 2.143453], [1.684421, 4.185519, 3.034568], [3.071756, 2.172784, 4.337526], [1.035821, 0.481358, 14.005652], [4.12071, 3.661417, 12.719257], [2.502321, 1.545436, 11.839723], [2.499965, 4.73111, 10.735127], [0.839963, 2.61378, 9.706627], [2.485353, 0.498618, 8.684243], [2.492161, 3.677842, 7.577597], [0.859426, 1.555652, 6.697033], [3.923157, 4.766795, 5.403648], [3.592141, 8.286419, 15.061068], [4.935643, 6.289785, 16.378826], [4.955513, 9.410205, 17.260151], [3.311013, 7.359725, 18.365192], [1.652231, 5.245559, 19.395537], [4.949428, 8.353793, 1.03663], [3.302739, 6.310485, 2.143864], [3.335407, 9.411248, 3.03545], [4.725947, 7.399106, 4.332244], [2.736729, 5.676298, 14.016704], [5.828046, 8.930377, 12.659393], [4.145397, 6.78727, 11.839584], [4.14964, 9.957364, 10.728738], [2.494154, 7.836495, 9.710293], [4.137797, 5.727208, 8.684267], [4.145389, 8.906217, 7.580698], [2.52144, 6.78213, 6.68363], [5.56511, 10.001649, 5.400246], [5.187144, 3.08372, 15.085621], [6.584838, 1.075064, 16.372836], [6.617839, 4.177871, 17.263819], [4.965478, 2.132061, 18.367056], [3.304813, 0.015106, 19.392265], [6.603847, 3.126334, 1.039017], [4.957939, 1.081546, 2.145071], [4.988462, 4.187515, 3.031915], [6.368643, 2.177623, 4.339225], [4.422084, 0.438182, 14.022178], [7.413727, 3.663925, 12.729827], [5.834189, 1.51606, 11.819425], [5.804023, 4.730836, 10.736125], [4.147172, 2.611024, 9.711468], [5.813663, 0.48503, 8.712692], [5.797374, 3.674433, 7.579027], [4.175776, 1.554235, 6.694043], [7.22118, 4.773065, 5.404347], [6.815646, 8.325571, 15.068436], [8.231982, 6.30979, 16.358974], [8.265117, 9.406431, 17.252605], [6.623077, 7.361859, 18.367401], [4.958266, 5.242606, 19.395959], [8.255009, 8.353055, 1.034017], [6.611429, 6.308528, 2.14294], [6.640804, 9.41232, 3.034587], [8.028663, 7.398195, 4.332427], [6.010168, 5.702189, 14.011596], [9.02843, 8.931647, 12.659187], [7.45402, 6.766558, 11.831305], [7.478068, 9.962381, 10.718746], [5.820401, 7.867131, 9.718046], [7.44072, 5.728779, 8.683663], [7.448945, 8.903066, 7.575457], [5.822623, 6.786056, 6.686336], [8.87867, 9.995791, 5.402218], [8.508452, 3.089796, 15.088807], [9.90024, 1.074056, 16.378396], [9.91774, 4.188017, 17.264118], [8.272154, 2.13574, 18.373228], [6.612599, 0.017226, 19.396776], [9.908315, 3.127275, 1.038959], [8.261985, 1.083926, 2.146519], [8.295181, 4.184024, 3.037414], [9.689596, 2.168903, 4.336077], [7.722844, 0.473845, 14.043065], [0.798448, 3.657879, 12.72008], [9.072869, 1.519667, 11.804167], [9.110831, 4.729759, 10.734138], [7.447554, 2.615209, 9.705567], [9.066374, 0.482444, 8.715676], [9.102839, 3.677576, 7.578896], [7.478371, 1.553705, 6.690436], [0.61139, 4.771123, 5.4024], [0.198832, 8.33003, 15.052915], [1.622514, 6.315932, 16.354078], [1.661394, 9.398547, 17.244421], [0.010099, 7.362206, 18.358692], [8.264496, 5.244627, 19.395426], [1.645381, 8.353726, 1.032399], [9.915606, 6.308234, 2.14332], [0.028902, 9.412883, 3.029291], [1.410126, 7.405846, 4.336329], [9.341739, 5.693048, 14.01446], [2.458721, 8.909642, 12.735668], [0.843013, 6.780532, 11.837665], [0.851881, 9.957153, 10.728389], [9.080415, 7.868522, 9.720344], [0.828459, 5.728128, 8.684814], [0.839586, 8.904422, 7.582898], [9.132901, 6.78775, 6.684361], [2.251897, 10.006327, 5.398252]]}, "relaxed_by_dft_angstrom": {"symbols": ["Ta", "Ta", "Ta", "Ta", "Ta", "Ta", "Ta", "Ta", "Ta", "Ta", "Ta", "Ta", "Ta", "Ta", "Ta", "Ta", "Ta", "Ta", "Ta", "Ta", "Ta", "Ta", "Ta", "Ta", "Ta", "Ta", "Ta", "Ta", "Ta", "Ta", "Ta", "Ta", "Ta", "Ta", "Ta", "Ta", "Ta", "Ta", "Ta", "Ta", "Ta", "Ta", "Ta", "Ta", "Ta", "Ta", "Ta", "Ta", "Ta", "Ta", "Ta", "Ta", "Ta", "Ta", "Ta", "Ta", "Ta", "Ta", "Ta", "Ta", "Ta", "Ta", "Ta", "Ta", "Ta", "Ta", "V", "Ta", "Ta", "Ta", "Ta", "Ta", "Ta", "Ta", "Ta", "Ta", "Ta", "Ta", "Ta", "Ta", "Ta", "Ta", "Ta", "Ta", "Ta", "Ta", "Ta", "Ta", "Ta", "Ta", "Ta", "Ta", "Ta", "Ta", "Ta", "Ta", "Ta", "Ta", "Ta", "Ta", "Ta", "Ta", "Ta", "Ta", "Ta", "Ta", "Ta", "Ta"], "cell": [[9.9156, 0.0, 0.0], [0.0, 10.45196, 0.0], [0.0, 0.0, 19.384134]], "positions": [[1.818322, 3.129954, 15.120332], [3.259654, 1.064949, 16.343712], [3.277052, 4.177274, 17.279773], [1.672388, 2.119511, 18.370357], [9.918652, 0.003518, 19.393053], [3.293607, 3.112252, 1.033447], [1.674876, 1.06089, 2.133092], [1.698929, 4.165167, 3.050563], [3.120824, 2.130157, 4.312383], [0.950206, 0.542927, 13.980333], [4.142684, 3.672019, 12.685421], [2.512413, 1.553236, 11.847852], [2.50295, 4.750435, 10.717781], [0.835441, 2.634717, 9.703977], [2.487023, 0.514166, 8.695866], [2.48397, 3.701072, 7.574471], [0.847998, 1.570796, 6.72198], [3.997619, 4.724129, 5.421518], [3.672855, 8.241815, 15.058349], [4.94219, 6.253314, 16.405776], [4.946472, 9.412933, 17.275306], [3.303252, 7.343586, 18.370286], [1.648043, 5.237376, 19.401373], [4.951864, 8.337112, 1.049628], [3.287135, 6.311936, 2.159461], [3.345636, 9.388836, 3.058905], [4.791699, 7.364039, 4.320878], [2.785317, 5.659677, 14.010666], [5.839278, 8.921443, 12.662118], [4.128759, 6.825325, 11.820796], [4.148212, 9.975432, 10.742268], [2.491942, 7.85692, 9.709775], [4.130562, 5.746039, 8.678408], [4.128616, 8.921739, 7.575284], [2.535461, 6.781117, 6.649635], [5.509949, 10.030558, 5.380551], [5.099439, 3.10623, 15.095676], [6.56784, 1.071534, 16.33687], [6.637079, 4.146389, 17.240213], [4.967102, 2.120197, 18.351758], [3.309329, -0.002602, 19.389164], [6.611356, 3.113321, 1.035709], [4.967057, 1.052699, 2.137887], [4.978049, 4.197168, 3.007068], [6.285568, 2.210479, 4.347932], [4.457869, 0.415943, 14.032449], [7.390154, 3.685987, 12.772489], [5.849236, 1.522445, 11.823175], [5.822208, 4.751143, 10.740608], [4.155563, 2.621464, 9.714119], [5.822122, 0.497667, 8.703829], [5.817758, 3.673114, 7.594711], [4.166722, 1.577877, 6.70558], [7.164321, 4.796564, 5.396075], [6.764444, 8.360905, 15.102508], [8.213395, 6.296204, 16.33874], [8.238494, 9.404504, 17.272592], [6.628288, 7.345999, 18.366732], [4.961347, 5.229915, 19.393852], [8.250711, 8.337099, 1.031362], [6.634419, 6.28749, 2.133012], [6.656236, 9.39195, 3.050576], [8.083991, 7.353445, 4.302581], [5.921655, 5.751813, 13.986551], [9.056831, 8.932535, 12.643605], [7.471683, 6.768759, 11.850302], [7.46265, 9.980859, 10.692485], [5.819616, 7.890848, 9.713101], [7.444003, 5.752079, 8.696398], [7.441705, 8.926272, 7.574525], [5.813621, 6.804475, 6.712158], [8.958849, 9.94569, 5.423881], [8.613667, 3.030228, 15.074208], [9.908446, 1.032455, 16.405451], [9.906231, 4.192153, 17.278014], [8.261404, 2.120161, 18.373265], [6.608585, 0.009504, 19.400832], [9.908052, 3.111386, 1.052147], [8.24569, 1.085293, 2.163468], [8.305945, 4.160875, 3.06307], [9.75689, 2.131381, 4.325165], [7.75954, 0.4524, 14.024094], [0.8259, 3.655794, 12.704974], [9.053213, 1.564249, 11.794164], [9.104877, 4.749317, 10.742681], [7.449524, 2.633821, 9.702935], [9.060271, 0.499583, 8.701754], [9.081693, 3.69805, 7.572265], [7.497755, 1.551307, 6.647798], [0.563603, 4.802786, 5.383237], [0.125505, 8.3502, 15.073902], [1.607858, 6.309329, 16.325035], [1.679435, 9.3679, 17.231819], [0.008703, 7.349205, 18.345974], [8.266584, 5.225768, 19.389188], [1.652608, 8.339218, 1.03261], [9.92495, 6.279074, 2.135085], [0.017947, 9.421044, 3.005765], [1.340142, 7.435581, 4.341629], [9.395596, 5.655621, 14.027071], [2.44008, 8.936224, 12.777609], [0.859286, 6.791507, 11.841708], [0.868239, 9.982463, 10.742015], [9.085731, 7.884956, 9.726493], [0.833889, 5.74824, 8.680142], [0.860242, 8.901352, 7.602512], [9.122007, 6.813826, 6.696318], [2.206285, 10.02405, 5.395548]]}}, {"cell": "Σ5(310) tilt boundary with one V", "site": "in place of one Ta, 0.1 Å from site 3, 14 neighbours at 2.75–3.70 Å and the next at 4.54, +1.4 µB", "energy_from_the_grain_eV": 0.038, "dft_version": "0.2.0", "k_mesh": [3, 3, 2], "energy_eV": -1066938.7117081927, "stress_GPa": [[4.7389, -0.5885, -0.0512], [-0.5885, 2.8198, -0.0084], [-0.0512, -0.0084, -0.0584]], "total_site_moment_bohr_magnetons": 1.24, "start_made_by": "relaxation in the learned potential PET-OMat", "start_angstrom": {"symbols": ["Ta", "Ta", "Ta", "Ta", "Ta", "Ta", "Ta", "Ta", "Ta", "Ta", "Ta", "Ta", "Ta", "Ta", "Ta", "Ta", "Ta", "Ta", "Ta", "Ta", "Ta", "Ta", "Ta", "Ta", "Ta", "Ta", "Ta", "Ta", "Ta", "Ta", "Ta", "Ta", "Ta", "Ta", "Ta", "Ta", "Ta", "Ta", "Ta", "Ta", "Ta", "Ta", "Ta", "Ta", "Ta", "Ta", "Ta", "Ta", "Ta", "Ta", "Ta", "Ta", "Ta", "Ta", "Ta", "Ta", "Ta", "Ta", "Ta", "Ta", "Ta", "Ta", "Ta", "Ta", "Ta", "V", "Ta", "Ta", "Ta", "Ta", "Ta", "Ta", "Ta", "Ta", "Ta", "Ta", "Ta", "Ta", "Ta", "Ta", "Ta", "Ta", "Ta", "Ta", "Ta", "Ta", "Ta", "Ta", "Ta", "Ta", "Ta", "Ta", "Ta", "Ta", "Ta", "Ta", "Ta", "Ta", "Ta", "Ta", "Ta", "Ta", "Ta", "Ta", "Ta", "Ta", "Ta", "Ta"], "cell": [[9.9156, 0.0, 0.0], [0.0, 10.45196, 0.0], [0.0, 0.0, 19.384134]], "positions": [[1.956932, 3.051959, 15.061739], [3.295392, 1.063245, 16.372484], [3.318011, 4.185407, 17.253278], [1.675287, 2.129637, 18.368556], [9.923931, 0.015617, 19.398265], [3.30571, 3.125653, 1.035172], [1.657467, 1.079765, 2.143803], [1.68733, 4.184939, 3.03291], [3.070613, 2.171903, 4.335383], [1.05012, 0.457152, 14.016175], [4.134572, 3.681446, 12.717554], [2.485998, 1.556506, 11.853573], [2.486911, 4.729021, 10.744089], [0.832071, 2.615304, 9.719764], [2.478277, 0.499019, 8.691172], [2.489203, 3.679007, 7.58603], [0.867282, 1.559182, 6.689064], [3.905195, 4.776463, 5.39888], [3.556727, 8.293743, 15.08142], [4.949087, 6.278206, 16.339872], [4.962983, 9.405756, 17.266932], [3.321578, 7.350099, 18.352919], [1.662611, 5.240897, 19.387455], [4.955178, 8.348283, 1.034229], [3.310732, 6.303934, 2.138167], [3.337412, 9.410384, 3.03188], [4.721075, 7.400323, 4.329951], [2.751112, 5.668208, 14.012914], [5.794229, 8.863476, 12.710782], [4.144629, 6.783038, 11.833313], [4.142651, 9.958361, 10.741453], [2.481531, 7.842439, 9.711792], [4.13058, 5.728398, 8.684085], [4.143614, 8.906411, 7.58493], [2.516762, 6.791107, 6.688951], [5.56042, 10.000109, 5.398535], [5.210691, 3.1092, 15.071635], [6.590088, 1.081675, 16.360974], [6.630531, 4.177656, 17.262167], [4.980442, 2.134169, 18.368485], [3.312611, 0.012165, 19.394739], [6.609896, 3.125749, 1.037583], [4.962489, 1.080332, 2.145076], [4.993057, 4.184595, 3.036002], [6.382166, 2.171167, 4.332855], [4.392589, 0.455005, 14.020006], [7.408732, 3.67707, 12.729257], [5.800562, 1.547448, 11.843607], [5.823308, 4.764003, 10.736641], [4.14033, 2.618318, 9.716848], [5.781535, 0.500936, 8.686425], [5.791609, 3.682792, 7.579117], [4.168756, 1.559094, 6.689824], [7.22169, 4.772215, 5.399491], [6.823893, 8.337531, 15.113581], [8.258114, 6.29718, 16.369969], [8.267864, 9.412026, 17.270981], [6.621742, 7.356413, 18.362766], [4.965728, 5.24114, 19.391335], [8.260118, 8.350306, 1.036685], [6.614694, 6.305996, 2.140723], [6.643889, 9.411212, 3.034845], [8.026938, 7.39981, 4.331834], [6.07943, 5.784635, 13.93432], [8.995595, 8.814881, 12.705308], [7.40159, 6.776232, 11.76894], [7.451344, 9.959148, 10.724811], [5.806935, 7.833341, 9.725125], [7.436704, 5.727502, 8.676049], [7.446002, 8.905161, 7.578281], [5.820551, 6.786111, 6.680056], [8.868873, 10.001551, 5.398507], [8.517506, 3.103435, 15.073503], [9.900882, 1.07869, 16.370472], [9.941818, 4.172121, 17.257621], [8.282155, 2.133707, 18.367841], [6.618147, 0.016006, 19.399244], [9.915483, 3.126068, 1.034761], [8.26949, 1.079623, 2.145433], [8.299606, 4.185795, 3.033664], [9.683765, 2.170811, 4.334299], [7.71849, 0.451521, 14.02593], [0.795072, 3.693563, 12.756096], [9.102462, 1.554802, 11.842771], [9.086257, 4.75796, 10.752076], [7.448686, 2.621666, 9.713127], [9.091988, 0.498013, 8.687001], [9.101113, 3.679851, 7.58407], [7.475313, 1.560705, 6.689752], [0.615307, 4.767751, 5.404527], [0.188734, 8.345149, 15.087653], [1.622878, 6.306101, 16.344227], [1.660062, 9.39598, 17.257357], [0.021489, 7.355092, 18.360697], [8.272686, 5.242442, 19.391593], [1.65051, 8.34812, 1.032123], [9.920277, 6.306729, 2.140039], [0.034602, 9.407068, 3.034686], [1.427061, 7.391156, 4.328971], [9.21296, 5.753337, 13.94824], [2.449525, 8.897458, 12.736277], [0.84191, 6.76886, 11.840008], [0.836895, 9.950024, 10.744371], [9.075096, 7.828183, 9.729089], [0.821879, 5.725548, 8.688499], [0.832337, 8.906738, 7.585734], [9.131985, 6.787548, 6.681764], [2.260389, 9.995402, 5.399818]]}, "relaxed_by_dft_angstrom": {"symbols": ["Ta", "Ta", "Ta", "Ta", "Ta", "Ta", "Ta", "Ta", "Ta", "Ta", "Ta", "Ta", "Ta", "Ta", "Ta", "Ta", "Ta", "Ta", "Ta", "Ta", "Ta", "Ta", "Ta", "Ta", "Ta", "Ta", "Ta", "Ta", "Ta", "Ta", "Ta", "Ta", "Ta", "Ta", "Ta", "Ta", "Ta", "Ta", "Ta", "Ta", "Ta", "Ta", "Ta", "Ta", "Ta", "Ta", "Ta", "Ta", "Ta", "Ta", "Ta", "Ta", "Ta", "Ta", "Ta", "Ta", "Ta", "Ta", "Ta", "Ta", "Ta", "Ta", "Ta", "Ta", "Ta", "V", "Ta", "Ta", "Ta", "Ta", "Ta", "Ta", "Ta", "Ta", "Ta", "Ta", "Ta", "Ta", "Ta", "Ta", "Ta", "Ta", "Ta", "Ta", "Ta", "Ta", "Ta", "Ta", "Ta", "Ta", "Ta", "Ta", "Ta", "Ta", "Ta", "Ta", "Ta", "Ta", "Ta", "Ta", "Ta", "Ta", "Ta", "Ta", "Ta", "Ta", "Ta", "Ta"], "cell": [[9.9156, 0.0, 0.0], [0.0, 10.45196, 0.0], [0.0, 0.0, 19.384134]], "positions": [[1.953122, 3.055665, 15.066161], [3.29949, 1.062906, 16.383925], [3.310117, 4.185574, 17.269064], [1.678837, 2.130007, 18.374187], [9.928522, 0.015873, 19.397398], [3.309167, 3.12399, 1.041302], [1.660911, 1.079551, 2.147064], [1.698147, 4.175528, 3.048897], [3.105545, 2.148524, 4.323857], [1.022089, 0.475411, 14.000004], [4.131358, 3.672909, 12.706938], [2.46736, 1.561945, 11.840185], [2.485412, 4.737839, 10.736418], [0.826883, 2.626703, 9.708131], [2.469779, 0.504311, 8.689415], [2.47369, 3.689963, 7.575681], [0.861287, 1.558595, 6.682958], [3.905881, 4.776728, 5.391274], [3.571175, 8.295093, 15.076631], [4.947152, 6.274407, 16.359177], [4.975216, 9.399033, 17.266586], [3.324217, 7.351452, 18.35994], [1.666079, 5.238671, 19.392786], [4.962483, 8.345548, 1.037606], [3.313766, 6.29874, 2.144173], [3.342844, 9.408866, 3.030236], [4.719512, 7.399031, 4.332596], [2.784688, 5.658833, 14.027466], [5.778786, 8.881215, 12.726982], [4.140449, 6.789502, 11.836921], [4.142566, 9.961163, 10.744163], [2.481407, 7.84493, 9.715268], [4.125772, 5.731628, 8.680089], [4.140449, 8.906273, 7.587518], [2.512855, 6.792323, 6.684321], [5.535565, 10.014579, 5.390273], [5.169944, 3.117208, 15.084902], [6.582208, 1.078654, 16.350116], [6.632109, 4.173239, 17.255378], [4.986917, 2.130745, 18.365541], [3.320116, 0.010044, 19.394448], [6.615119, 3.12127, 1.033697], [4.975468, 1.071227, 2.138815], [5.00137, 4.181048, 3.03442], [6.388972, 2.162373, 4.323475], [4.347529, 0.466696, 14.007389], [7.402471, 3.679282, 12.721688], [5.795474, 1.546324, 11.841363], [5.807595, 4.751344, 10.72951], [4.132999, 2.623522, 9.707735], [5.779789, 0.506562, 8.684788], [5.787314, 3.689835, 7.578586], [4.162172, 1.570188, 6.69868], [7.229651, 4.766204, 5.394278], [6.850116, 8.309683, 15.105166], [8.266026, 6.293898, 16.385124], [8.267028, 9.414491, 17.27134], [6.628297, 7.354496, 18.367388], [4.971976, 5.240343, 19.393635], [8.266276, 8.346816, 1.04007], [6.619295, 6.304867, 2.140288], [6.653726, 9.401199, 3.045299], [8.055052, 7.376936, 4.323804], [6.050038, 5.734015, 13.965907], [9.013907, 8.825809, 12.704851], [7.413293, 6.783245, 11.783201], [7.443488, 9.968761, 10.730052], [5.798626, 7.843192, 9.718894], [7.428777, 5.735076, 8.679844], [7.433308, 8.914754, 7.575845], [5.820719, 6.784897, 6.681375], [8.860944, 10.003378, 5.393713], [8.52153, 3.073557, 15.060841], [9.909761, 1.073709, 16.375378], [9.94786, 4.170056, 17.250382], [8.282876, 2.132758, 18.361242], [6.624585, 0.012955, 19.394763], [9.924775, 3.122754, 1.037648], [8.274302, 1.073257, 2.143486], [8.301012, 4.184311, 3.027778], [9.674443, 2.173255, 4.332064], [7.731149, 0.430847, 14.016883], [0.786246, 3.697847, 12.747407], [9.094342, 1.564508, 11.832417], [9.087864, 4.769817, 10.745766], [7.442849, 2.628561, 9.708919], [9.085938, 0.504818, 8.682202], [9.099295, 3.685188, 7.585807], [7.470634, 1.568813, 6.686492], [0.57301, 4.788534, 5.391387], [0.178314, 8.34863, 15.098792], [1.626965, 6.307216, 16.345677], [1.667722, 9.396717, 17.261126], [0.030372, 7.35752, 18.361891], [8.28065, 5.236188, 19.388275], [1.656147, 8.347158, 1.03478], [9.933074, 6.296688, 2.137966], [0.03943, 9.406561, 3.035876], [1.425461, 7.389839, 4.325485], [9.245618, 5.738405, 13.984706], [2.444383, 8.903646, 12.738358], [0.842588, 6.772134, 11.852609], [0.834062, 9.953688, 10.74255], [9.080175, 7.841964, 9.723304], [0.821463, 5.734505, 8.688193], [0.832203, 8.913614, 7.585417], [9.125372, 6.804434, 6.693667], [2.271952, 9.991807, 5.399922]]}}, {"cell": "clean Σ5(210) tilt boundary", "k_mesh": [3, 5, 2], "energy_eV": -835308.8032134116, "stress_GPa": [[0.7953, 0.0157, -0.1755], [0.0157, 1.0416, 0.3076], [-0.1755, 0.3076, 0.9779]], "total_site_moment_bohr_magnetons": 0.0, "start_made_by": "relaxation in the learned potential PET-OMat", "start_angstrom": {"symbols": ["Ta", "Ta", "Ta", "Ta", "Ta", "Ta", "Ta", "Ta", "Ta", "Ta", "Ta", "Ta", "Ta", "Ta", "Ta", "Ta", "Ta", "Ta", "Ta", "Ta", "Ta", "Ta", "Ta", "Ta", "Ta", "Ta", "Ta", "Ta", "Ta", "Ta", "Ta", "Ta", "Ta", "Ta", "Ta", "Ta", "Ta", "Ta", "Ta", "Ta", "Ta", "Ta", "Ta", "Ta", "Ta", "Ta", "Ta", "Ta", "Ta", "Ta", "Ta", "Ta", "Ta", "Ta", "Ta", "Ta", "Ta", "Ta", "Ta", "Ta", "Ta", "Ta", "Ta", "Ta", "Ta", "Ta", "Ta", "Ta", "Ta", "Ta", "Ta", "Ta", "Ta", "Ta", "Ta", "Ta", "Ta", "Ta", "Ta", "Ta", "Ta", "Ta", "Ta", "Ta"], "cell": [[9.9156, 0.0, 0.0], [0.0, 7.390652, -0.0], [-0.110173, -1.354953, 21.16825]], "positions": [[2.331821, 5.720113, 16.46456], [0.707757, 3.437848, 17.27122], [2.367544, 1.198331, 17.72173], [0.707716, -0.966713, 18.577754], [2.358245, 4.180233, 19.387665], [0.709623, 1.94522, 20.054784], [2.362654, -0.242961, 20.779695], [0.817582, 6.259807, 0.418793], [2.470614, 4.071626, 1.143704], [0.821991, 1.836613, 1.810823], [2.47252, 6.983559, 2.620734], [0.812692, 4.818515, 3.476759], [2.47248, 2.578999, 3.927269], [0.848415, 0.296733, 4.733928], [2.388651, 2.924441, 15.149951], [0.732901, 0.554519, 15.19056], [2.448808, 5.698879, 13.828199], [0.764346, 3.420771, 13.027837], [2.407358, 1.151519, 12.613244], [0.765947, 6.351472, 11.695096], [2.420421, 4.150055, 10.894097], [0.759815, 1.866792, 10.304392], [2.41429, -0.334626, 9.503392], [0.772878, 4.865328, 8.585244], [2.41589, 2.596075, 8.170651], [0.731429, 0.317967, 7.370289], [2.447335, 5.462327, 6.007928], [0.791585, 3.092405, 6.048538], [5.637021, 5.720113, 16.46456], [4.012957, 3.437848, 17.27122], [5.672744, 1.198331, 17.72173], [4.012916, -0.966713, 18.577754], [5.663445, 4.180233, 19.387665], [4.014823, 1.94522, 20.054784], [5.667854, -0.242961, 20.779695], [4.122782, 6.259807, 0.418793], [5.775814, 4.071626, 1.143704], [4.127191, 1.836613, 1.810823], [5.77772, 6.983559, 2.620734], [4.117892, 4.818515, 3.476759], [5.77768, 2.578999, 3.927269], [4.153615, 0.296733, 4.733928], [5.693851, 2.924441, 15.149951], [4.038101, 0.554519, 15.19056], [5.754008, 5.698879, 13.828199], [4.069546, 3.420771, 13.027837], [5.712558, 1.151519, 12.613244], [4.071147, 6.351472, 11.695096], [5.725621, 4.150055, 10.894097], [4.065015, 1.866792, 10.304392], [5.71949, -0.334626, 9.503392], [4.078078, 4.865328, 8.585244], [5.72109, 2.596075, 8.170651], [4.036629, 0.317967, 7.370289], [5.752535, 5.462327, 6.007928], [4.096785, 3.092405, 6.048538], [8.942221, 5.720113, 16.46456], [7.318157, 3.437848, 17.27122], [8.977944, 1.198331, 17.72173], [7.318116, -0.966713, 18.577754], [8.968645, 4.180233, 19.387665], [7.320023, 1.94522, 20.054784], [8.973054, -0.242961, 20.779695], [7.427982, 6.259807, 0.418793], [9.081014, 4.071626, 1.143704], [7.432391, 1.836613, 1.810823], [9.08292, 6.983559, 2.620734], [7.423092, 4.818515, 3.476759], [9.08288, 2.578999, 3.927269], [7.458815, 0.296733, 4.733928], [8.999051, 2.924441, 15.149951], [7.343301, 0.554519, 15.19056], [9.059208, 5.698879, 13.828199], [7.374746, 3.420771, 13.027837], [9.017758, 1.151519, 12.613244], [7.376347, 6.351472, 11.695096], [9.030821, 4.150055, 10.894097], [7.370215, 1.866792, 10.304392], [9.02469, -0.334626, 9.503392], [7.383278, 4.865328, 8.585244], [9.02629, 2.596075, 8.170651], [7.341829, 0.317967, 7.370289], [9.057735, 5.462327, 6.007928], [7.401985, 3.092405, 6.048538]]}, "relaxed_by_dft_angstrom": {"symbols": ["Ta", "Ta", "Ta", "Ta", "Ta", "Ta", "Ta", "Ta", "Ta", "Ta", "Ta", "Ta", "Ta", "Ta", "Ta", "Ta", "Ta", "Ta", "Ta", "Ta", "Ta", "Ta", "Ta", "Ta", "Ta", "Ta", "Ta", "Ta", "Ta", "Ta", "Ta", "Ta", "Ta", "Ta", "Ta", "Ta", "Ta", "Ta", "Ta", "Ta", "Ta", "Ta", "Ta", "Ta", "Ta", "Ta", "Ta", "Ta", "Ta", "Ta", "Ta", "Ta", "Ta", "Ta", "Ta", "Ta", "Ta", "Ta", "Ta", "Ta", "Ta", "Ta", "Ta", "Ta", "Ta", "Ta", "Ta", "Ta", "Ta", "Ta", "Ta", "Ta", "Ta", "Ta", "Ta", "Ta", "Ta", "Ta", "Ta", "Ta", "Ta", "Ta", "Ta", "Ta"], "cell": [[9.9156, 0.0, 0.0], [0.0, 7.390652, 0.0], [-0.110173, -1.354953, 21.16825]], "positions": [[2.364726, 5.75536, 16.463257], [0.719216, 3.47511, 17.212908], [2.372584, 1.212873, 17.732911], [0.716067, -0.950375, 18.573926], [2.365039, 4.183487, 19.363281], [0.711628, 1.952813, 20.061091], [2.363083, -0.239271, 20.784407], [0.817154, 6.256117, 0.414081], [2.468608, 4.064034, 1.137398], [0.815198, 1.833359, 1.835207], [2.464169, 6.967221, 2.624562], [0.807653, 4.803973, 3.465577], [2.461021, 2.541736, 3.985581], [0.815511, 0.261486, 4.735232], [2.391079, 2.833322, 15.153283], [0.73687, 0.506057, 15.173899], [2.424393, 5.732761, 13.83112], [0.758031, 3.450797, 13.090516], [2.407962, 1.176406, 12.5863], [0.762352, 6.370511, 11.702015], [2.417459, 4.134384, 10.928939], [0.762777, 1.882463, 10.269549], [2.417885, -0.353665, 9.496474], [0.772275, 4.84044, 8.612188], [2.422205, 2.56605, 8.107973], [0.755844, 0.284086, 7.367368], [2.443366, 5.51079, 6.024589], [0.789157, 3.183525, 6.045205], [5.669926, 5.75536, 16.463257], [4.024416, 3.47511, 17.212908], [5.677784, 1.212873, 17.732911], [4.021267, -0.950375, 18.573926], [5.670239, 4.183487, 19.363281], [4.016828, 1.952813, 20.061091], [5.668283, -0.239271, 20.784407], [4.122354, 6.256117, 0.414081], [5.773808, 4.064034, 1.137398], [4.120398, 1.833359, 1.835207], [5.769369, 6.967221, 2.624562], [4.112853, 4.803973, 3.465577], [5.766221, 2.541736, 3.985581], [4.120711, 0.261486, 4.735232], [5.696279, 2.833322, 15.153283], [4.04207, 0.506057, 15.173899], [5.729593, 5.732761, 13.83112], [4.063231, 3.450797, 13.090516], [5.713162, 1.176406, 12.5863], [4.067552, 6.370511, 11.702015], [5.722659, 4.134384, 10.928939], [4.067977, 1.882463, 10.269549], [5.723085, -0.353665, 9.496474], [4.077475, 4.84044, 8.612188], [5.727405, 2.56605, 8.107973], [4.061044, 0.284086, 7.367368], [5.748566, 5.51079, 6.024589], [4.094357, 3.183525, 6.045205], [8.975126, 5.75536, 16.463257], [7.329616, 3.47511, 17.212908], [8.982984, 1.212873, 17.732911], [7.326467, -0.950375, 18.573926], [8.975439, 4.183487, 19.363281], [7.322028, 1.952813, 20.061091], [8.973483, -0.239271, 20.784407], [7.427554, 6.256117, 0.414081], [9.079008, 4.064034, 1.137398], [7.425598, 1.833359, 1.835207], [9.074569, 6.967221, 2.624562], [7.418053, 4.803973, 3.465577], [9.071421, 2.541736, 3.985581], [7.425911, 0.261486, 4.735232], [9.001479, 2.833322, 15.153283], [7.34727, 0.506057, 15.173899], [9.034793, 5.732761, 13.83112], [7.368431, 3.450797, 13.090516], [9.018362, 1.176406, 12.5863], [7.372752, 6.370511, 11.702015], [9.027859, 4.134384, 10.928939], [7.373177, 1.882463, 10.269549], [9.028285, -0.353665, 9.496474], [7.382675, 4.84044, 8.612188], [9.032605, 2.56605, 8.107973], [7.366244, 0.284086, 7.367368], [9.053766, 5.51079, 6.024589], [7.399557, 3.183525, 6.045205]]}}, {"cell": "Σ5(210) tilt boundary with one V", "site": "in place of one Ta, 0.1 Å from site 2, 12 neighbours at 2.63–3.34 Å and the next at 4.40, +0.4 µB", "energy_from_the_grain_eV": -0.472, "dft_version": "0.2.0", "k_mesh": [3, 5, 2], "energy_eV": -828281.8550215495, "stress_GPa": [[1.3934, 0.0008, -0.1949], [0.0008, 1.5771, 0.2956], [-0.1949, 0.2956, 1.7622]], "total_site_moment_bohr_magnetons": 0.28, "start_made_by": "relaxation in the learned potential PET-OMat", "start_angstrom": {"symbols": ["Ta", "Ta", "Ta", "Ta", "Ta", "Ta", "Ta", "Ta", "Ta", "Ta", "Ta", "Ta", "Ta", "Ta", "Ta", "Ta", "Ta", "Ta", "Ta", "Ta", "Ta", "Ta", "Ta", "Ta", "Ta", "Ta", "Ta", "V", "Ta", "Ta", "Ta", "Ta", "Ta", "Ta", "Ta", "Ta", "Ta", "Ta", "Ta", "Ta", "Ta", "Ta", "Ta", "Ta", "Ta", "Ta", "Ta", "Ta", "Ta", "Ta", "Ta", "Ta", "Ta", "Ta", "Ta", "Ta", "Ta", "Ta", "Ta", "Ta", "Ta", "Ta", "Ta", "Ta", "Ta", "Ta", "Ta", "Ta", "Ta", "Ta", "Ta", "Ta", "Ta", "Ta", "Ta", "Ta", "Ta", "Ta", "Ta", "Ta", "Ta", "Ta", "Ta", "Ta"], "cell": [[9.9156, 0.0, 0.0], [0.0, 7.390652, 0.0], [-0.110173, -1.354953, 21.16825]], "positions": [[2.35265, 5.761767, 16.466227], [0.715749, 3.477597, 17.22194], [2.370412, 1.213338, 17.741767], [0.711263, -0.950887, 18.591165], [2.359811, 4.183363, 19.377943], [0.707417, 1.951929, 20.081833], [2.357948, -0.237536, 20.809623], [0.811712, 6.254202, 0.432366], [2.46298, 4.057938, 1.162742], [0.808205, 1.843159, 1.886815], [2.45509, 6.970486, 2.640882], [0.803373, 4.794017, 3.494266], [2.417678, 2.548323, 4.091291], [0.801754, 0.255286, 4.739837], [2.392461, 2.846795, 15.15559], [0.741316, 0.516656, 15.166398], [2.445167, 5.739084, 13.827131], [0.769377, 3.449671, 13.080023], [2.415289, 1.179326, 12.569354], [0.774039, 6.367385, 11.683524], [2.430172, 4.121291, 10.920542], [0.775377, 1.88845, 10.224945], [2.426476, -0.356918, 9.473976], [0.782004, 4.829369, 8.605699], [2.398966, 2.577952, 8.011091], [0.779915, 0.295839, 7.35288], [2.405517, 5.454873, 6.061594], [0.789868, 3.274164, 6.052814], [5.657961, 5.760843, 16.465728], [4.020305, 3.476693, 17.221031], [5.676246, 1.213076, 17.740841], [4.017257, -0.951211, 18.589382], [5.664979, 4.181371, 19.378262], [4.011932, 1.949905, 20.077403], [5.663156, -0.238312, 20.804741], [4.117077, 6.257041, 0.431043], [5.768712, 4.061422, 1.158054], [4.09904, 1.838332, 1.868412], [5.762775, 6.965993, 2.641644], [4.093135, 4.796213, 3.481926], [5.761165, 2.532085, 3.982425], [4.092016, 0.257871, 4.742651], [5.700145, 2.843785, 15.158152], [4.046124, 0.516601, 15.167984], [5.751056, 5.737961, 13.827867], [4.074158, 3.447098, 13.086818], [5.72163, 1.177602, 12.578062], [4.077967, 6.369876, 11.690103], [5.734521, 4.127028, 10.925732], [4.064025, 1.881865, 10.246138], [5.735374, -0.357642, 9.48522], [4.071446, 4.828396, 8.617051], [5.740299, 2.558127, 8.122307], [4.074413, 0.279165, 7.366483], [5.750874, 5.542456, 6.041282], [4.149343, 3.201254, 6.051536], [8.963885, 5.761417, 16.466059], [7.327137, 3.476809, 17.220876], [8.982007, 1.213113, 17.741664], [7.320933, -0.951501, 18.589347], [8.969861, 4.183173, 19.377986], [7.318343, 1.949611, 20.077516], [8.96838, -0.237705, 20.809831], [7.421911, 6.256589, 0.431092], [9.074592, 4.057508, 1.16224], [7.433948, 1.837833, 1.869117], [9.070771, 6.969311, 2.640992], [7.43026, 4.794806, 3.480352], [9.102389, 2.545553, 4.094096], [7.423637, 0.252105, 4.740821], [9.00792, 2.846052, 15.15578], [7.351851, 0.515917, 15.166456], [9.058156, 5.739066, 13.827209], [7.380107, 3.447229, 13.086894], [9.028917, 1.179441, 12.570053], [7.385681, 6.370731, 11.69067], [9.037947, 4.122318, 10.920286], [7.400947, 1.882426, 10.247896], [9.044303, -0.355626, 9.473849], [7.406175, 4.831735, 8.615749], [9.08169, 2.580247, 8.016094], [7.400968, 0.284824, 7.364915], [9.095047, 5.456376, 6.056084], [7.352527, 3.202031, 6.051949]]}, "relaxed_by_dft_angstrom": {"symbols": ["Ta", "Ta", "Ta", "Ta", "Ta", "Ta", "Ta", "Ta", "Ta", "Ta", "Ta", "Ta", "Ta", "Ta", "Ta", "Ta", "Ta", "Ta", "Ta", "Ta", "Ta", "Ta", "Ta", "Ta", "Ta", "Ta", "Ta", "V", "Ta", "Ta", "Ta", "Ta", "Ta", "Ta", "Ta", "Ta", "Ta", "Ta", "Ta", "Ta", "Ta", "Ta", "Ta", "Ta", "Ta", "Ta", "Ta", "Ta", "Ta", "Ta", "Ta", "Ta", "Ta", "Ta", "Ta", "Ta", "Ta", "Ta", "Ta", "Ta", "Ta", "Ta", "Ta", "Ta", "Ta", "Ta", "Ta", "Ta", "Ta", "Ta", "Ta", "Ta", "Ta", "Ta", "Ta", "Ta", "Ta", "Ta", "Ta", "Ta", "Ta", "Ta", "Ta", "Ta"], "cell": [[9.9156, 0.0, 0.0], [0.0, 7.390652, 0.0], [-0.110173, -1.354953, 21.16825]], "positions": [[2.362915, 5.757419, 16.471417], [0.722276, 3.472827, 17.218646], [2.374424, 1.210907, 17.739797], [0.717419, -0.954098, 18.592094], [2.366251, 4.182806, 19.375251], [0.712569, 1.952743, 20.078189], [2.364367, -0.2379, 20.807163], [0.817386, 6.254918, 0.433301], [2.467078, 4.057746, 1.162576], [0.814988, 1.840206, 1.880267], [2.459878, 6.971008, 2.639956], [0.807128, 4.79677, 3.49169], [2.421476, 2.556412, 4.07419], [0.814922, 0.267684, 4.746898], [2.393492, 2.834684, 15.153143], [0.741602, 0.508253, 15.138488], [2.425116, 5.728263, 13.833063], [0.76018, 3.442698, 13.083021], [2.412733, 1.178425, 12.567068], [0.765429, 6.372069, 11.697647], [2.419514, 4.126521, 10.923436], [0.768478, 1.888588, 10.229994], [2.419032, -0.35379, 9.486912], [0.776729, 4.831017, 8.605638], [2.391106, 2.582995, 8.029044], [0.76756, 0.298742, 7.360148], [2.408904, 5.463186, 6.054187], [0.791029, 3.274495, 6.054044], [5.670828, 5.758922, 16.472261], [4.025904, 3.474683, 17.220397], [5.679798, 1.212054, 17.740475], [4.022832, -0.9543, 18.591075], [5.671432, 4.17983, 19.37778], [4.017243, 1.950141, 20.075919], [5.66945, -0.239098, 20.80337], [4.121305, 6.256553, 0.431473], [5.774125, 4.062721, 1.158337], [4.111609, 1.834473, 1.862312], [5.769663, 6.969413, 2.639714], [4.096372, 4.801367, 3.481649], [5.765733, 2.533674, 3.983274], [4.099667, 0.267701, 4.743947], [5.699747, 2.834232, 15.157514], [4.046768, 0.508987, 15.150775], [5.728483, 5.725825, 13.83371], [4.06559, 3.438913, 13.086948], [5.717371, 1.174998, 12.572537], [4.069753, 6.369186, 11.699219], [5.725559, 4.129257, 10.927518], [4.064213, 1.883395, 10.243982], [5.728316, -0.356273, 9.489495], [4.064516, 4.833163, 8.617061], [5.733607, 2.563802, 8.117788], [4.057499, 0.292037, 7.367369], [5.749473, 5.541188, 6.045941], [4.133411, 3.201564, 6.04999], [8.981502, 5.756587, 16.470946], [7.333608, 3.474912, 17.220398], [8.986282, 1.211438, 17.740495], [7.327626, -0.953293, 18.589601], [8.976378, 4.183077, 19.375092], [7.323339, 1.950339, 20.076032], [8.973343, -0.237776, 20.807199], [7.429543, 6.256629, 0.43162], [9.080565, 4.057726, 1.162255], [7.434514, 1.834491, 1.863446], [9.078588, 6.970709, 2.640532], [7.434433, 4.800657, 3.480852], [9.109658, 2.555974, 4.076772], [7.444123, 0.267755, 4.744682], [9.005038, 2.834589, 15.153271], [7.35115, 0.508967, 15.160378], [9.028211, 5.728563, 13.832385], [7.370521, 3.438588, 13.086472], [9.02193, 1.177627, 12.568138], [7.376555, 6.368039, 11.697462], [9.03278, 4.126448, 10.922945], [7.387899, 1.883276, 10.245142], [9.038771, -0.353523, 9.486799], [7.402997, 4.834368, 8.616334], [9.075805, 2.583446, 8.031851], [7.393856, 0.292803, 7.368001], [9.09047, 5.463896, 6.05054], [7.365679, 3.202885, 6.049672]]}}, {"cell": "Σ5(210) tilt boundary with one V", "site": "in place of one Ta, 0.1 Å from site 4, 12 neighbours at 2.61–3.31 Å and the next at 3.63, +0.2 µB", "energy_from_the_grain_eV": -0.211, "dft_version": "0.2.0", "k_mesh": [3, 5, 2], "energy_eV": -828281.6002506434, "stress_GPa": [[1.4742, 0.0133, -0.1294], [0.0133, 1.5667, 0.4715], [-0.1294, 0.4715, 1.537]], "total_site_moment_bohr_magnetons": 0.23, "start_made_by": "relaxation in the learned potential PET-OMat", "start_angstrom": {"symbols": ["Ta", "V", "Ta", "Ta", "Ta", "Ta", "Ta", "Ta", "Ta", "Ta", "Ta", "Ta", "Ta", "Ta", "Ta", "Ta", "Ta", "Ta", "Ta", "Ta", "Ta", "Ta", "Ta", "Ta", "Ta", "Ta", "Ta", "Ta", "Ta", "Ta", "Ta", "Ta", "Ta", "Ta", "Ta", "Ta", "Ta", "Ta", "Ta", "Ta", "Ta", "Ta", "Ta", "Ta", "Ta", "Ta", "Ta", "Ta", "Ta", "Ta", "Ta", "Ta", "Ta", "Ta", "Ta", "Ta", "Ta", "Ta", "Ta", "Ta", "Ta", "Ta", "Ta", "Ta", "Ta", "Ta", "Ta", "Ta", "Ta", "Ta", "Ta", "Ta", "Ta", "Ta", "Ta", "Ta", "Ta", "Ta", "Ta", "Ta", "Ta", "Ta", "Ta", "Ta"], "cell": [[9.9156, 0.0, 0.0], [0.0, 7.390652, 0.0], [-0.110173, -1.354953, 21.16825]], "positions": [[2.260557, 5.691842, 16.470379], [0.707927, 3.434711, 17.283951], [2.334867, 1.227665, 17.731473], [0.703096, -0.966244, 18.5816], [2.32633, 4.160655, 19.328771], [0.702347, 1.943797, 20.057825], [2.358489, -0.252465, 20.778288], [0.807223, 6.243839, 0.404562], [2.462849, 4.057615, 1.133583], [0.807932, 1.82568, 1.833714], [2.45909, 6.961593, 2.619177], [0.804937, 4.799597, 3.463656], [2.458661, 2.536987, 3.986237], [0.807047, 0.259121, 4.734103], [2.309032, 2.839418, 15.22126], [0.739191, 0.482382, 15.123496], [2.472635, 5.742347, 13.847076], [0.784098, 3.468583, 13.095432], [2.427255, 1.190649, 12.597236], [0.782577, 6.391788, 11.71969], [2.444766, 4.146782, 10.946251], [0.779349, 1.894753, 10.281556], [2.433885, -0.342294, 9.507744], [0.786078, 4.85008, 8.623177], [2.43775, 2.577165, 8.117235], [0.774195, 0.291606, 7.373389], [2.449058, 5.512187, 6.027691], [0.795753, 3.187263, 6.051344], [5.637705, 5.766386, 16.458323], [4.001069, 3.476518, 17.207876], [5.667701, 1.213401, 17.728406], [3.995826, -0.952823, 18.554902], [5.655123, 4.179739, 19.353952], [4.000987, 1.945366, 20.048511], [5.657741, -0.249221, 20.771705], [4.109666, 6.247416, 0.399706], [5.765729, 4.05989, 1.127767], [4.114666, 1.826945, 1.831801], [5.762998, 6.96312, 2.616846], [4.110897, 4.799965, 3.463417], [5.763711, 2.538289, 3.985971], [4.113458, 0.259085, 4.73385], [5.69349, 2.815243, 15.169293], [4.03162, 0.506787, 15.18251], [5.76915, 5.734187, 13.840315], [4.068844, 3.456298, 13.129933], [5.731612, 1.199724, 12.60759], [4.089516, 6.383763, 11.715956], [5.744983, 4.141396, 10.958127], [4.087821, 1.897975, 10.283555], [5.739979, -0.341301, 9.509303], [4.094027, 4.849048, 8.627487], [5.742962, 2.576757, 8.118849], [4.080291, 0.290607, 7.373737], [5.754011, 5.510014, 6.031105], [4.101013, 3.185583, 6.051711], [8.974035, 5.72815, 16.47601], [7.325458, 3.475587, 17.207243], [9.0055, 1.235666, 17.733002], [7.317771, -0.948908, 18.560851], [8.985567, 4.162199, 19.331234], [7.31737, 1.948761, 20.050168], [8.95897, -0.25074, 20.780043], [7.421391, 6.24747, 0.400111], [9.069554, 4.057833, 1.134254], [7.416826, 1.827123, 1.832171], [9.067184, 6.961842, 2.619927], [7.414367, 4.800177, 3.463807], [9.068444, 2.537057, 3.986591], [7.415647, 0.259008, 4.734111], [9.11367, 2.87111, 15.240185], [7.365138, 0.523036, 15.186497], [9.062848, 5.745946, 13.8478], [7.408621, 3.455415, 13.147856], [9.0286, 1.195382, 12.600598], [7.391086, 6.384909, 11.717086], [9.039491, 4.146159, 10.951299], [7.388955, 1.899487, 10.285378], [9.044879, -0.341844, 9.508621], [7.395406, 4.848979, 8.629086], [9.047975, 2.577344, 8.118423], [7.385727, 0.290927, 7.374019], [9.05906, 5.512304, 6.027116], [7.406322, 3.18557, 6.052495]]}, "relaxed_by_dft_angstrom": {"symbols": ["Ta", "V", "Ta", "Ta", "Ta", "Ta", "Ta", "Ta", "Ta", "Ta", "Ta", "Ta", "Ta", "Ta", "Ta", "Ta", "Ta", "Ta", "Ta", "Ta", "Ta", "Ta", "Ta", "Ta", "Ta", "Ta", "Ta", "Ta", "Ta", "Ta", "Ta", "Ta", "Ta", "Ta", "Ta", "Ta", "Ta", "Ta", "Ta", "Ta", "Ta", "Ta", "Ta", "Ta", "Ta", "Ta", "Ta", "Ta", "Ta", "Ta", "Ta", "Ta", "Ta", "Ta", "Ta", "Ta", "Ta", "Ta", "Ta", "Ta", "Ta", "Ta", "Ta", "Ta", "Ta", "Ta", "Ta", "Ta", "Ta", "Ta", "Ta", "Ta", "Ta", "Ta", "Ta", "Ta", "Ta", "Ta", "Ta", "Ta", "Ta", "Ta", "Ta", "Ta"], "cell": [[9.9156, 0.0, 0.0], [0.0, 7.390652, 0.0], [-0.110173, -1.354953, 21.16825]], "positions": [[2.255404, 5.650678, 16.455719], [0.713501, 3.390271, 17.330131], [2.353877, 1.195167, 17.739358], [0.709196, -0.993696, 18.570851], [2.33806, 4.145881, 19.34168], [0.70542, 1.923621, 20.062447], [2.362583, -0.270098, 20.772455], [0.810855, 6.230371, 0.408855], [2.465996, 4.046442, 1.136221], [0.810606, 1.819818, 1.830709], [2.462101, 6.95482, 2.611772], [0.80487, 4.791581, 3.467327], [2.456435, 2.526709, 3.992488], [0.810113, 0.24406, 4.721723], [2.288389, 2.872479, 15.249195], [0.740905, 0.503068, 15.123592], [2.459891, 5.789799, 13.821093], [0.773791, 3.497688, 13.095695], [2.423627, 1.219592, 12.596333], [0.776398, 6.41306, 11.694789], [2.442134, 4.161355, 10.952356], [0.777216, 1.910898, 10.28215], [2.433798, -0.327539, 9.491113], [0.783719, 4.866407, 8.628221], [2.437137, 2.600469, 8.123705], [0.776067, 0.317724, 7.359637], [2.446565, 5.516603, 6.053284], [0.794153, 3.191992, 6.05576], [5.657014, 5.748217, 16.450077], [4.014959, 3.454159, 17.215726], [5.669617, 1.184634, 17.730815], [4.000494, -0.978694, 18.551996], [5.659794, 4.161172, 19.353964], [4.005504, 1.928481, 20.049951], [5.662026, -0.26259, 20.768229], [4.114008, 6.234561, 0.397869], [5.767972, 4.047214, 1.132794], [4.117398, 1.818654, 1.832537], [5.765747, 6.954314, 2.612868], [4.109123, 4.79112, 3.467828], [5.762979, 2.530501, 3.989685], [4.117671, 0.249181, 4.725486], [5.696318, 2.813437, 15.161644], [4.026934, 0.521384, 15.180992], [5.740188, 5.747921, 13.829887], [4.053657, 3.477835, 13.141329], [5.729274, 1.221642, 12.609224], [4.084496, 6.39973, 11.702454], [5.739493, 4.153316, 10.966623], [4.083572, 1.91348, 10.283628], [5.737049, -0.324982, 9.499585], [4.091796, 4.862353, 8.632132], [5.740747, 2.598104, 8.124466], [4.081475, 0.311048, 7.362364], [5.752055, 5.514511, 6.044183], [4.099658, 3.190494, 6.052025], [9.015627, 5.669225, 16.455256], [7.320163, 3.449333, 17.217656], [8.989682, 1.198358, 17.739833], [7.329569, -0.976978, 18.554326], [8.98575, 4.146765, 19.344477], [7.318413, 1.9297, 20.051808], [8.962809, -0.269562, 20.774587], [7.42471, 6.234615, 0.398059], [9.070935, 4.046527, 1.13715], [7.419571, 1.81925, 1.83212], [9.069299, 6.954263, 2.612119], [7.415585, 4.791199, 3.468145], [9.069601, 2.527166, 3.992691], [7.418128, 0.248894, 4.725816], [9.122107, 2.889609, 15.263058], [7.373403, 0.529329, 15.186876], [9.039224, 5.799397, 13.81777], [7.408088, 3.48148, 13.153617], [9.026083, 1.224053, 12.597155], [7.382857, 6.401252, 11.70199], [9.031426, 4.161808, 10.954282], [7.388279, 1.914178, 10.285037], [9.040223, -0.32692, 9.491396], [7.392394, 4.862811, 8.633136], [9.04469, 2.601046, 8.123952], [7.386202, 0.310588, 7.362531], [9.057256, 5.515739, 6.051959], [7.403538, 3.189669, 6.05256]]}}, {"cell": "Σ5(210) tilt boundary with one V", "site": "interstitial, 10 neighbours at 2.47–3.19 Å and the next at 4.03", "energy_from_the_grain_eV": -0.073, "dft_version": "0.2.0", "k_mesh": [3, 5, 2], "energy_eV": -838225.6849545494, "stress_GPa": [[-1.109, 0.0004, -0.1952], [0.0004, -0.0601, -0.1832], [-0.1952, -0.1832, -1.2026]], "total_site_moment_bohr_magnetons": 0.0, "start_made_by": "relaxation in the learned potential PET-OMat", "start_angstrom": {"symbols": ["Ta", "Ta", "Ta", "Ta", "Ta", "Ta", "Ta", "Ta", "Ta", "Ta", "Ta", "Ta", "Ta", "Ta", "Ta", "Ta", "Ta", "Ta", "Ta", "Ta", "Ta", "Ta", "Ta", "Ta", "Ta", "Ta", "Ta", "Ta", "Ta", "Ta", "Ta", "Ta", "Ta", "Ta", "Ta", "Ta", "Ta", "Ta", "Ta", "Ta", "Ta", "Ta", "Ta", "Ta", "Ta", "Ta", "Ta", "Ta", "Ta", "Ta", "Ta", "Ta", "Ta", "Ta", "Ta", "Ta", "Ta", "Ta", "Ta", "Ta", "Ta", "Ta", "Ta", "Ta", "Ta", "Ta", "Ta", "Ta", "Ta", "Ta", "Ta", "Ta", "Ta", "Ta", "Ta", "Ta", "Ta", "Ta", "Ta", "Ta", "Ta", "Ta", "Ta", "Ta", "V"], "cell": [[9.9156, 0.0, 0.0], [0.0, 7.390652, 0.0], [-0.110173, -1.354953, 21.16825]], "positions": [[2.344714, 5.75725, 16.477624], [0.710599, 3.458815, 17.21243], [2.369579, 1.19277, 17.723682], [0.703877, -0.978957, 18.569817], [2.35372, 4.139501, 19.347326], [0.701375, 1.905797, 20.043078], [2.352038, -0.288414, 20.770429], [0.807784, 6.187382, 0.374557], [2.457645, 3.990064, 1.116564], [0.807525, 1.765285, 1.795965], [2.47295, 6.878464, 2.561595], [0.797486, 4.728647, 3.429976], [2.436018, 2.445594, 3.984294], [0.80896, 0.14431, 4.605121], [2.385263, 2.848359, 15.16745], [0.735925, 0.530947, 15.163127], [2.414984, 5.784466, 13.873003], [0.76655, 3.545642, 13.104991], [2.410253, 1.267187, 12.625994], [0.747817, 6.478078, 11.727384], [2.432029, 4.26337, 10.970871], [0.787426, 1.983607, 10.329784], [2.455858, -0.229359, 9.689492], [0.80663, 4.988174, 8.617202], [2.470244, 2.753641, 8.196993], [1.336264, 0.324817, 7.343417], [2.489716, 5.39414, 5.88643], [0.784902, 3.199721, 6.06352], [5.649165, 5.757505, 16.477392], [4.019887, 3.45871, 17.207167], [5.672844, 1.193149, 17.723681], [4.010527, -0.981491, 18.578009], [5.658593, 4.139669, 19.347407], [4.005644, 1.905327, 20.040458], [5.6528, -0.288404, 20.770405], [4.108048, 6.189891, 0.377173], [5.756389, 3.990156, 1.116658], [4.101102, 1.766874, 1.825551], [5.722896, 6.877659, 2.559541], [4.100397, 4.700242, 3.432775], [5.749138, 2.44444, 3.984684], [4.071984, 0.151791, 4.789807], [5.717294, 2.848757, 15.168095], [4.050005, 0.522097, 15.137425], [5.769365, 5.785375, 13.87336], [4.080576, 3.541585, 13.141634], [5.746264, 1.267554, 12.626325], [4.085795, 6.481753, 11.831415], [5.745387, 4.263387, 10.970043], [4.092977, 2.03261, 10.377745], [5.733621, -0.228754, 9.686861], [4.092236, 4.994594, 8.61713], [5.73149, 2.754991, 8.197458], [4.118014, 0.352147, 7.529089], [5.702263, 5.394932, 5.890047], [4.097084, 3.007071, 6.074198], [8.955182, 5.758017, 16.460292], [7.327503, 3.46223, 17.212765], [8.978288, 1.19288, 17.726135], [7.316951, -0.978891, 18.569878], [8.964138, 4.141754, 19.345772], [7.310108, 1.905939, 20.04297], [8.960174, -0.290773, 20.757702], [7.409328, 6.187312, 0.374074], [9.064588, 3.992205, 1.122832], [7.394769, 1.765131, 1.795981], [9.05613, 6.892032, 2.512366], [7.404215, 4.728144, 3.431288], [9.050651, 2.441166, 3.945946], [7.333368, 0.14333, 4.602439], [9.006598, 2.8687, 15.158111], [7.362455, 0.530393, 15.161943], [9.051656, 5.79738, 13.839096], [7.395165, 3.546435, 13.10249], [9.035623, 1.270584, 12.606134], [7.421451, 6.477647, 11.726957], [9.046945, 4.254659, 10.912139], [7.397787, 1.98333, 10.329293], [9.052425, -0.22059, 9.312699], [7.378658, 4.98936, 8.615888], [9.059042, 2.637361, 8.197602], [6.902057, 0.329623, 7.339967], [9.054738, 5.560127, 6.133573], [7.407875, 3.20123, 6.063991], [9.054479, 0.92311, 6.350405]]}, "relaxed_by_dft_angstrom": {"symbols": ["Ta", "Ta", "Ta", "Ta", "Ta", "Ta", "Ta", "Ta", "Ta", "Ta", "Ta", "Ta", "Ta", "Ta", "Ta", "Ta", "Ta", "Ta", "Ta", "Ta", "Ta", "Ta", "Ta", "Ta", "Ta", "Ta", "Ta", "Ta", "Ta", "Ta", "Ta", "Ta", "Ta", "Ta", "Ta", "Ta", "Ta", "Ta", "Ta", "Ta", "Ta", "Ta", "Ta", "Ta", "Ta", "Ta", "Ta", "Ta", "Ta", "Ta", "Ta", "Ta", "Ta", "Ta", "Ta", "Ta", "Ta", "Ta", "Ta", "Ta", "Ta", "Ta", "Ta", "Ta", "Ta", "Ta", "Ta", "Ta", "Ta", "Ta", "Ta", "Ta", "Ta", "Ta", "Ta", "Ta", "Ta", "Ta", "Ta", "Ta", "Ta", "Ta", "Ta", "Ta", "V"], "cell": [[9.9156, 0.0, 0.0], [0.0, 7.390652, 0.0], [-0.110173, -1.354953, 21.16825]], "positions": [[2.358275, 5.705779, 16.459628], [0.716343, 3.42073, 17.240033], [2.374249, 1.160108, 17.726233], [0.710415, -1.008718, 18.560343], [2.362889, 4.127459, 19.357582], [0.707137, 1.890347, 20.04549], [2.362716, -0.303303, 20.765135], [0.812465, 6.184304, 0.376426], [2.468426, 3.990664, 1.112372], [0.819297, 1.758565, 1.791831], [2.488245, 6.88424, 2.563096], [0.816958, 4.729041, 3.433698], [2.456044, 2.473936, 3.953527], [0.877374, 0.158337, 4.615943], [2.373576, 2.861369, 15.180704], [0.732944, 0.543594, 15.185038], [2.399963, 5.823548, 13.856864], [0.74941, 3.579887, 13.126999], [2.403692, 1.30211, 12.622883], [0.740731, 6.498639, 11.719517], [2.41571, 4.289652, 10.98343], [0.780775, 2.001476, 10.34023], [2.461907, -0.212965, 9.691759], [0.793743, 5.004257, 8.591126], [2.476818, 2.783873, 8.233746], [1.288439, 0.360756, 7.392411], [2.495454, 5.336827, 5.868906], [0.778613, 3.128222, 6.087491], [5.666096, 5.705688, 16.459078], [4.023722, 3.420338, 17.227987], [5.674558, 1.16012, 17.726582], [4.01939, -1.00832, 18.568629], [5.667583, 4.127426, 19.357955], [4.014323, 1.888949, 20.040531], [5.664152, -0.303467, 20.765109], [4.119565, 6.189519, 0.37865], [5.76824, 3.990553, 1.111346], [4.116347, 1.763628, 1.806895], [5.739195, 6.882126, 2.558744], [4.110125, 4.696353, 3.41995], [5.761783, 2.473538, 3.951021], [4.111479, 0.149159, 4.763413], [5.71686, 2.862466, 15.180715], [4.045377, 0.539255, 15.167123], [5.747335, 5.824414, 13.856952], [4.065486, 3.57462, 13.166001], [5.72755, 1.302135, 12.623726], [4.071523, 6.502971, 11.824128], [5.732285, 4.289347, 10.98227], [4.075914, 2.062663, 10.38283], [5.695132, -0.210815, 9.687851], [4.082812, 5.010821, 8.610126], [5.69632, 2.784306, 8.237421], [4.078988, 0.365693, 7.477788], [5.704108, 5.335421, 5.868192], [4.102311, 2.951829, 6.061077], [8.96944, 5.706074, 16.430661], [7.330612, 3.420727, 17.241035], [8.982104, 1.15877, 17.729156], [7.32875, -1.008941, 18.559982], [8.973511, 4.125253, 19.354738], [7.322083, 1.890417, 20.045139], [8.971564, -0.305257, 20.756403], [7.429019, 6.183557, 0.375436], [9.076519, 3.982201, 1.133074], [7.415176, 1.758853, 1.790694], [9.073714, 6.897157, 2.540419], [7.407246, 4.726072, 3.432161], [9.06821, 2.472389, 3.920338], [7.337351, 0.154219, 4.605108], [9.001898, 2.883098, 15.173163], [7.356615, 0.543617, 15.189504], [9.031429, 5.858068, 13.804846], [7.38204, 3.580223, 13.126252], [9.023155, 1.30693, 12.613157], [7.399397, 6.498248, 11.719059], [9.032066, 4.283867, 10.914157], [7.373469, 2.002513, 10.3404], [9.033172, -0.203182, 9.319514], [7.371502, 5.007867, 8.589431], [9.042921, 2.650502, 8.262202], [6.868061, 0.364146, 7.37513], [9.058029, 5.497748, 5.97854], [7.415375, 3.129518, 6.086587], [9.046667, 0.904619, 6.323562]]}}], "run_times": ["r²SCAN equation of state in the DFT code (1 atoms): 13 s on 16 vCPUs (Intel Xeon).", "vibrations with the learned potential PET-OMat (128 atoms): 99 s on 16 vCPUs (AMD EPYC).", "search for sites, and vibrations, with the learned potential PET-OMat, 4 runs (80 to 128 atoms): 105 to 226 s each on 16 vCPUs (AMD EPYC).", "r²SCAN relaxation, 5 runs (80 to 128 atoms): 41 to 567 s each on 16 vCPUs (AMD EPYC, Intel Xeon).", "search for the boundary's structure with the learned potential PET-OMat, 3 runs (80 to 108 atoms): 35 to 61 s each on 16 vCPUs (AMD EPYC).", "r²SCAN relaxation, 10 runs (80 to 109 atoms): 165 to 4,317 s each on 60 vCPUs (AMD EPYC)."]}